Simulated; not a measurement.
{"series": "A film of wurtzite AlN (0001), 8 cation planes thick, at the polar bulk's lattice, between two like electrodes", "what_changes": "both electrodes", "about": "These values are gathered from the members' own records, and the series may have further members that aren't given here. A pair of members is compared in the methods that have both. The methods disagree on it if two put it in opposite orders, each by more than any stated margin, and it's otherwise too close to tell if one is within that margin. Signs are counted likewise. A percentage is null where the mean size is within the margin. Agreement between methods doesn't show that they're right.", "quantities": [{"quantity": "the electron barrier at the top electrode, with the polarisation pointing towards it, with HSE06's band edges, in eV", "methods_and_checks": ["Each is a shorted, periodic stack at 0 K, relaxed in r²SCAN+rVV10 in VASP from one domain, with interfaces that the learned potential PET-MAD proposed. The other methods are single points on that structure. The electrodes are strained onto the film, by amounts and in cells that can differ between members. An alloy is one ordered arrangement. A stack with an electrode of pure Fe, Co or Ni has collinear spin, and any other has no spin, even if it's magnetic. A barrier is the distance from the Fermi level to the film's band edge, extrapolated to its outermost cations along the straight line of the electrostatic potential at its middle's atoms, whose slope is the field. In a polar (001) fluorite that line is fitted with a tail from each face, which falls to 31% a plane, so its field is the one that the middle would have without the faces' distortions. The values with HSE06's edges are r²SCAN+rVV10's, moved by HSE06's shift of the edge in the film's bulk, so for one bulk their changes are r²SCAN+rVV10's own. These ideal interfaces miss our marks against measured ones, which are rough, oxidised and full of defects. Our 52 barriers with HSE06's edges are a mean of 0.6 eV (28%) off, counting three that we couldn't calculate as wholly wrong, and their changes between electrodes 0.47 eV (94%), with 71% of signs right. In GaN the Fermi level always came out too near the valence band, by up to 1.2 eV. In our own tests, HSE06 in the whole stack differed from its edges alone by a mean of 0.15 eV, and by up to 0.7 (25%). An electrode twice as thick moved two stacks' barriers by up to 0.07 eV (3%), and Quantum ESPRESSO matched VASP's PBEsol barriers to a mean of 0.01 eV (under 1%). Faces of nearly the same energy can have very different barriers, and the search can miss a lower one. Between HfO₂, Hf₀.₅Zr₀.₅O₂ and ZrO₂ on one electrode, beyond the usual shift between those films, 30% of the barriers differed by over 0.25 eV (14% of their mean), and the worst by 2.5 eV, which can reverse the change on switching. So such a difference may come from the face that was found, and not from the film or electrode."], "members": [{"member": "Ag(001)", "note": "Its cell has 58 Å², with an electrode strained by up to 7%. It has doubts on a distorted electrode and the k-mesh.", "HSE06's edges on r²SCAN+rVV10's line-up": 2.58}, {"member": "Ag(110)", "note": "Its cell has 42 Å², with an electrode strained by up to 7%. It has doubts on a distorted electrode and the k-mesh.", "HSE06's edges on r²SCAN+rVV10's line-up": 2.65}, {"member": "Ag(111)", "note": "Its cell has 58 Å², with an electrode strained by up to 5%. It has doubts on a distorted electrode.", "HSE06's edges on r²SCAN+rVV10's line-up": 2.65}, {"member": "Al(001)", "note": "Its cell has 58 Å², with an electrode strained by up to 5%. It has doubts on a distorted electrode.", "HSE06's edges on r²SCAN+rVV10's line-up": 2.4}, {"member": "Al(110)", "note": "Its cell has 42 Å², with an electrode strained by up to 5%. It has doubts on the k-mesh.", "HSE06's edges on r²SCAN+rVV10's line-up": 2.57}, {"member": "Al(111)", "note": "Its cell has 58 Å², with an electrode strained by up to 3%. It has doubts on a distorted electrode.", "HSE06's edges on r²SCAN+rVV10's line-up": 2.44}, {"member": "Al-ended CoAl(001)", "note": "Its cell has 58 Å², with an electrode strained by up to 5%.", "HSE06's edges on r²SCAN+rVV10's line-up": 3.01}, {"member": "Al-ended NiAl(001)", "note": "Its cell has 58 Å², with an electrode strained by up to 6%. It has doubts on the k-mesh.", "HSE06's edges on r²SCAN+rVV10's line-up": 2.9}, {"member": "Au(111)", "note": "Its cell has 8 Å², with an electrode strained by up to 7%. It has doubts on the k-mesh.", "HSE06's edges on r²SCAN+rVV10's line-up": 3.09}, {"member": "B-ended TiB₂(0001)", "note": "Its cell has 8 Å², with an electrode strained by up to 3%. It has doubts on the k-mesh.", "HSE06's edges on r²SCAN+rVV10's line-up": 3.36}, {"member": "B-ended ZrB₂(0001)", "note": "Its cell has 8 Å², with an electrode strained by up to 2%. It has doubts on the k-mesh.", "HSE06's edges on r²SCAN+rVV10's line-up": 3.59}, {"member": "C-ended TaC(111)", "note": "Its cell has 8 Å², with an electrode strained by up to 2%.", "HSE06's edges on r²SCAN+rVV10's line-up": 3.43}, {"member": "C-ended TiC(111)", "note": "Its cell has 8 Å², with an electrode strained by up to 2%.", "HSE06's edges on r²SCAN+rVV10's line-up": 4.17}, {"member": "Co(0001)", "note": "Its cell has 58 Å², with an electrode strained by up to 4%. It has doubts on a distorted electrode.", "HSE06's edges on r²SCAN+rVV10's line-up": 3.1}, {"member": "Co-ended CoAl(001)", "note": "Its cell has 58 Å², with an electrode strained by up to 5%. It has doubts on spin.", "HSE06's edges on r²SCAN+rVV10's line-up": 2.59}, {"member": "Co-ended CoSi₂(001)", "note": "Its cell has 42 Å², with an electrode strained by up to 3%. It has doubts on a distorted electrode.", "HSE06's edges on r²SCAN+rVV10's line-up": 2.28}, {"member": "CoAl(110)", "note": "Its cell has 42 Å², with an electrode strained by up to 5%. It has doubts on spin.", "HSE06's edges on r²SCAN+rVV10's line-up": 3.16}, {"member": "CoSi₂(110)", "note": "Its cell has 83 Å², with an electrode strained by up to 3%.", "HSE06's edges on r²SCAN+rVV10's line-up": 2.97}, {"member": "Cr(001)", "note": "Its cell has 58 Å², with an electrode strained by up to 5%. It has doubts on spin.", "HSE06's edges on r²SCAN+rVV10's line-up": 2.45}, {"member": "Cr(110)", "note": "Its cell has 50 Å², with an electrode strained by up to 4%. It has doubts on spin.", "HSE06's edges on r²SCAN+rVV10's line-up": 3.07}, {"member": "Cr(111)", "note": "Its cell has 58 Å², with an electrode strained by up to 3%. The film is reconstructed at the face that the polarisation points towards, which can move a barrier by several tenths of an eV. It has doubts on a distorted electrode.", "HSE06's edges on r²SCAN+rVV10's line-up": 2.73}, {"member": "Cu(001)", "note": "Its cell has 42 Å², with an electrode strained by up to 6%.", "HSE06's edges on r²SCAN+rVV10's line-up": 2.73}, {"member": "Cu(110)", "note": "Its cell has 83 Å², with an electrode strained by up to 5%.", "HSE06's edges on r²SCAN+rVV10's line-up": 2.67}, {"member": "Cu(111)", "note": "Its cell has 75 Å², with an electrode strained by up to 2%.", "HSE06's edges on r²SCAN+rVV10's line-up": 2.89}, {"member": "Hf(0001)", "note": "Its cell has 8 Å², with an electrode strained by up to 3%. ", "HSE06's edges on r²SCAN+rVV10's line-up": 2.89}, {"member": "Hf-ended HfN(111)", "note": "Its cell has 8 Å², with an electrode strained by up to 3%.", "HSE06's edges on r²SCAN+rVV10's line-up": 2.39}, {"member": "HfN(110)", "note": "Its cell has 83 Å², with an electrode strained by up to 3%. The film is reconstructed at the face that the polarisation points towards, which can move a barrier by several tenths of an eV. It has doubts on the k-mesh.", "HSE06's edges on r²SCAN+rVV10's line-up": 1.77}, {"member": "Ir(001)", "note": "Its cell has 58 Å², with an electrode strained by up to 1%.", "HSE06's edges on r²SCAN+rVV10's line-up": 3.76}, {"member": "Ir(110)", "note": "Its cell has 42 Å², with an electrode strained by up to 1%.", "HSE06's edges on r²SCAN+rVV10's line-up": 2.89}, {"member": "Ir(111)", "note": "Its cell has 25 Å², with an electrode strained by up to 1%.", "HSE06's edges on r²SCAN+rVV10's line-up": 3.53}, {"member": "IrAl(110)", "note": "Its cell has 83 Å², with an electrode strained by up to 6%. It has doubts on the k-mesh.", "HSE06's edges on r²SCAN+rVV10's line-up": 3.2}, {"member": "IrO₂-ended SrIrO₃(001)", "note": "Its cell has 75 Å², with an electrode strained by up to 4%. It has doubts on a distorted electrode and spin. ", "HSE06's edges on r²SCAN+rVV10's line-up": 3.03}, {"member": "LaO-ended LaNiO₃(001)", "note": "Its cell has 42 Å², with an electrode strained by up to 4%. It has doubts on a distorted electrode and carriers that may spill into the film in r²SCAN+rVV10.", "HSE06's edges on r²SCAN+rVV10's line-up": 0.27}, {"member": "Mo(110)", "note": "Its cell has 42 Å², with an electrode strained by up to 1%. It has doubts on the k-mesh.", "HSE06's edges on r²SCAN+rVV10's line-up": 3.01}, {"member": "Mo(111)", "note": "Its cell has 75 Å², with an electrode strained by up to 5%. The film is reconstructed at the face that the polarisation points towards, which can move a barrier by several tenths of an eV. It has doubts on a distorted electrode.", "HSE06's edges on r²SCAN+rVV10's line-up": 2.89}, {"member": "Mo-ended MoN(0001)", "note": "Its cell has 58 Å², with an electrode strained by up to 4%.", "HSE06's edges on r²SCAN+rVV10's line-up": 3.2}, {"member": "MoO₂-ended SrMoO₃(001)", "note": "Its cell has 75 Å², with an electrode strained by up to 5%. It has doubts on a distorted electrode and spin. ", "HSE06's edges on r²SCAN+rVV10's line-up": 2.34}, {"member": "MoSi₂(110)", "note": "Its cell has 75 Å², with an electrode strained by up to 3%. It has doubts on a distorted electrode.", "HSE06's edges on r²SCAN+rVV10's line-up": 2.81}, {"member": "N-ended HfN(111)", "note": "Its cell has 8 Å², with an electrode strained by up to 3%.", "HSE06's edges on r²SCAN+rVV10's line-up": 2.79}, {"member": "N-ended MoN(0001)", "note": "Its cell has 58 Å², with an electrode strained by up to 4%. It has doubts on a distorted electrode.", "HSE06's edges on r²SCAN+rVV10's line-up": 4.03}, {"member": "N-ended NbN(111)", "note": "Its cell has 8 Å², with an electrode strained by up to 0%. It has doubts on a distorted electrode.", "HSE06's edges on r²SCAN+rVV10's line-up": 3.36}, {"member": "N-ended TiN(111)", "note": "Its cell has 8 Å², with an electrode strained by up to 4%. It has doubts on a distorted electrode and the k-mesh.", "HSE06's edges on r²SCAN+rVV10's line-up": 3.23}, {"member": "N-ended VN(111)", "note": "Its cell has 58 Å², with an electrode strained by up to 6%. It has doubts on a distorted electrode.", "HSE06's edges on r²SCAN+rVV10's line-up": 4.2}, {"member": "N-ended WN(0001)", "note": "Its cell has 58 Å², with an electrode strained by up to 3%. It has doubts on a distorted electrode and spin.", "HSE06's edges on r²SCAN+rVV10's line-up": 4.24}, {"member": "Nb(110)", "note": "Its cell has 67 Å², with an electrode strained by up to 4%.", "HSE06's edges on r²SCAN+rVV10's line-up": 2.84}, {"member": "Nb(111)", "note": "Its cell has 58 Å², with an electrode strained by up to 2%. The film is reconstructed at the face that the polarisation points towards, which can move a barrier by several tenths of an eV. It has doubts on a distorted electrode.", "HSE06's edges on r²SCAN+rVV10's line-up": 2.77}, {"member": "Nb-ended NbN(111)", "note": "Its cell has 8 Å², with an electrode strained by up to 0%. It has doubts on a distorted electrode.", "HSE06's edges on r²SCAN+rVV10's line-up": 2.34}, {"member": "NbN(110)", "note": "Its cell has 83 Å², with an electrode strained by up to 2%.", "HSE06's edges on r²SCAN+rVV10's line-up": 2.39}, {"member": "NbO₂-ended SrNbO₃(001)", "note": "Its cell has 75 Å², with an electrode strained by up to 6%. It has doubts on a distorted electrode and the k-mesh.", "HSE06's edges on r²SCAN+rVV10's line-up": 2.13}, {"member": "Ni(001)", "note": "Its cell has 83 Å², with an electrode strained by up to 6%.", "HSE06's edges on r²SCAN+rVV10's line-up": 3.18}, {"member": "Ni(110)", "note": "Its cell has 67 Å², with an electrode strained by up to 4%.", "HSE06's edges on r²SCAN+rVV10's line-up": 2.81}, {"member": "Ni(111)", "note": "Its cell has 33 Å², with an electrode strained by up to 4%.", "HSE06's edges on r²SCAN+rVV10's line-up": 3.26}, {"member": "Ni-ended NiAl(001)", "note": "Its cell has 58 Å², with an electrode strained by up to 6%.", "HSE06's edges on r²SCAN+rVV10's line-up": 2.9}, {"member": "Ni-ended NiSi₂(001)", "note": "Its cell has 75 Å², with an electrode strained by up to 4%. It has doubts on a distorted electrode.", "HSE06's edges on r²SCAN+rVV10's line-up": 2.28}, {"member": "NiAl(110)", "note": "Its cell has 42 Å², with an electrode strained by up to 6%.", "HSE06's edges on r²SCAN+rVV10's line-up": 2.88}, {"member": "NiO₂-ended LaNiO₃(001)", "note": "Its cell has 42 Å², with an electrode strained by up to 4%. It has doubts on a distorted electrode and spin. ", "HSE06's edges on r²SCAN+rVV10's line-up": 3.51}, {"member": "NiSi₂(110)", "note": "Its cell has 83 Å², with an electrode strained by up to 2%. It has doubts on a distorted electrode.", "HSE06's edges on r²SCAN+rVV10's line-up": 2.63}, {"member": "O-ended IrO₂(100)", "note": "Its cell has 83 Å², with an electrode strained by up to 2%. It has doubts on a distorted electrode. ", "HSE06's edges on r²SCAN+rVV10's line-up": 3.39}, {"member": "O-ended IrO₂(101)", "note": "Its cell has 50 Å², with an electrode strained by up to 4%. It has doubts on a distorted electrode. ", "HSE06's edges on r²SCAN+rVV10's line-up": 3.13}, {"member": "O-ended RuO₂(100)", "note": "Its cell has 83 Å², with an electrode strained by up to 2%. It has doubts on a distorted electrode and spin. ", "HSE06's edges on r²SCAN+rVV10's line-up": 2.39}, {"member": "O-ended RuO₂(101)", "note": "Its cell has 50 Å², with an electrode strained by up to 4%. It has doubts on a distorted electrode. ", "HSE06's edges on r²SCAN+rVV10's line-up": 2.83}, {"member": "Pd(001)", "note": "Its cell has 58 Å², with an electrode strained by up to 3%.", "HSE06's edges on r²SCAN+rVV10's line-up": 3.25}, {"member": "Pd(110)", "note": "Its cell has 42 Å², with an electrode strained by up to 3%.", "HSE06's edges on r²SCAN+rVV10's line-up": 3.04}, {"member": "Pd(111)", "note": "Its cell has 25 Å², with an electrode strained by up to 3%.", "HSE06's edges on r²SCAN+rVV10's line-up": 3.33}, {"member": "Pt(001)", "note": "Its cell has 58 Å², with an electrode strained by up to 3%.", "HSE06's edges on r²SCAN+rVV10's line-up": 3.71}, {"member": "Pt(110)", "note": "Its cell has 42 Å², with an electrode strained by up to 3%. It has doubts on a distorted electrode.", "HSE06's edges on r²SCAN+rVV10's line-up": 3.5}, {"member": "Pt(111)", "note": "Its cell has 25 Å², with an electrode strained by up to 3%. It has doubts on a distorted electrode.", "HSE06's edges on r²SCAN+rVV10's line-up": 3.56}, {"member": "Re(0001)", "note": "Its cell has 25 Å², with an electrode strained by up to 3%.", "HSE06's edges on r²SCAN+rVV10's line-up": 2.93}, {"member": "Rh(001)", "note": "Its cell has 42 Å², with an electrode strained by up to 4%.", "HSE06's edges on r²SCAN+rVV10's line-up": 3.33}, {"member": "Rh(110)", "note": "Its cell has 42 Å², with an electrode strained by up to 2%.", "HSE06's edges on r²SCAN+rVV10's line-up": 2.63}, {"member": "Rh(111)", "note": "Its cell has 25 Å², with an electrode strained by up to 0%.", "HSE06's edges on r²SCAN+rVV10's line-up": 3.41}, {"member": "RhAl(110)", "note": "Its cell has 83 Å², with an electrode strained by up to 6%. It has doubts on the k-mesh.", "HSE06's edges on r²SCAN+rVV10's line-up": 3.07}, {"member": "Ru(0001)", "note": "Its cell has 25 Å², with an electrode strained by up to 1%. It has doubts on the k-mesh.", "HSE06's edges on r²SCAN+rVV10's line-up": 3.28}, {"member": "RuAl(110)", "note": "Its cell has 83 Å², with an electrode strained by up to 6%. It has doubts on a distorted electrode.", "HSE06's edges on r²SCAN+rVV10's line-up": 3.1}, {"member": "RuO₂-ended SrRuO₃(001)", "note": "Its cell has 75 Å², with an electrode strained by up to 3%. It has doubts on a distorted electrode and spin. ", "HSE06's edges on r²SCAN+rVV10's line-up": 2.46}, {"member": "Si-ended CoSi₂(001)", "note": "Its cell has 42 Å², with an electrode strained by up to 3%. It has doubts on a distorted electrode.", "HSE06's edges on r²SCAN+rVV10's line-up": 2.79}, {"member": "Si-ended CoSi₂(111)", "note": "Its cell has 33 Å², with an electrode strained by up to 5%. It has doubts on a distorted electrode.", "HSE06's edges on r²SCAN+rVV10's line-up": 2.53}, {"member": "Si-ended NiSi₂(001)", "note": "Its cell has 75 Å², with an electrode strained by up to 4%. It has doubts on a distorted electrode and the k-mesh.", "HSE06's edges on r²SCAN+rVV10's line-up": 2.39}, {"member": "Si-ended NiSi₂(111)", "note": "Its cell has 33 Å², with an electrode strained by up to 6%. It has doubts on a distorted electrode.", "HSE06's edges on r²SCAN+rVV10's line-up": 2.96}, {"member": "SrO-ended SrIrO₃(001)", "note": "Its cell has 75 Å², with an electrode strained by up to 4%. It has doubts on a distorted electrode and spin. ", "HSE06's edges on r²SCAN+rVV10's line-up": 2.09}, {"member": "SrO-ended SrMoO₃(001)", "note": "Its cell has 75 Å², with an electrode strained by up to 5%. It has doubts on a distorted electrode and spin. ", "HSE06's edges on r²SCAN+rVV10's line-up": 0.66}, {"member": "SrO-ended SrNbO₃(001)", "note": "Its cell has 75 Å², with an electrode strained by up to 6%. It has doubts on a distorted electrode, the k-mesh and spin.", "HSE06's edges on r²SCAN+rVV10's line-up": 0.83}, {"member": "SrO-ended SrRuO₃(001)", "note": "Its cell has 75 Å², with an electrode strained by up to 3%. It has doubts on a distorted electrode and spin. ", "HSE06's edges on r²SCAN+rVV10's line-up": 0.19}, {"member": "SrO-ended SrVO₃(001)", "note": "Its cell has 75 Å², with an electrode strained by up to 3%. It has doubts on a distorted electrode, spin and carriers that may spill into the film in r²SCAN+rVV10. ", "HSE06's edges on r²SCAN+rVV10's line-up": 0.27}, {"member": "Ta(110)", "note": "Its cell has 67 Å², with an electrode strained by up to 4%.", "HSE06's edges on r²SCAN+rVV10's line-up": 2.83}, {"member": "Ta(111)", "note": "Its cell has 58 Å², with an electrode strained by up to 2%. The film is reconstructed at the face that the polarisation points towards, which can move a barrier by several tenths of an eV. It has doubts on a distorted electrode.", "HSE06's edges on r²SCAN+rVV10's line-up": 2.71}, {"member": "Ta-ended TaC(111)", "note": "Its cell has 8 Å², with an electrode strained by up to 2%.", "HSE06's edges on r²SCAN+rVV10's line-up": 1.9}, {"member": "TaC(110)", "note": "Its cell has 83 Å², with an electrode strained by up to 2%. It has doubts on a distorted electrode.", "HSE06's edges on r²SCAN+rVV10's line-up": 2.68}, {"member": "Ti(0001)", "note": "Its cell has 8 Å², with an electrode strained by up to 6%. The film is reconstructed at the face that the polarisation points towards, which can move a barrier by several tenths of an eV. ", "HSE06's edges on r²SCAN+rVV10's line-up": 3.31}, {"member": "Ti-ended TiB₂(0001)", "note": "Its cell has 8 Å², with an electrode strained by up to 3%.", "HSE06's edges on r²SCAN+rVV10's line-up": 2.75}, {"member": "Ti-ended TiC(111)", "note": "Its cell has 8 Å², with an electrode strained by up to 2%. The film is reconstructed at the face that the polarisation points towards, which can move a barrier by several tenths of an eV.", "HSE06's edges on r²SCAN+rVV10's line-up": 2.96}, {"member": "Ti-ended TiN(111)", "note": "Its cell has 8 Å², with an electrode strained by up to 4%. The film is reconstructed at the face that the polarisation points towards, which can move a barrier by several tenths of an eV. It has doubts on spin.", "HSE06's edges on r²SCAN+rVV10's line-up": 2.58}, {"member": "TiC(110)", "note": "Its cell has 83 Å², with an electrode strained by up to 4%. It has doubts on a distorted electrode and spin. ", "HSE06's edges on r²SCAN+rVV10's line-up": 2.32}, {"member": "TiN(110)", "note": "Its cell has 83 Å², with an electrode strained by up to 6%. It has doubts on spin.", "HSE06's edges on r²SCAN+rVV10's line-up": 2.18}, {"member": "V(110)", "note": "Its cell has 67 Å², with an electrode strained by up to 5%.", "HSE06's edges on r²SCAN+rVV10's line-up": 3.0}, {"member": "V(111)", "note": "Its cell has 58 Å², with an electrode strained by up to 3%. It has doubts on a distorted electrode.", "HSE06's edges on r²SCAN+rVV10's line-up": 2.48}, {"member": "V-ended VN(111)", "note": "Its cell has 58 Å², with an electrode strained by up to 6%. It has doubts on a distorted electrode and spin.", "HSE06's edges on r²SCAN+rVV10's line-up": 3.08}, {"member": "VN(001)", "note": "Its cell has 58 Å², with an electrode strained by up to 7%. It has doubts on a distorted electrode and spin.", "HSE06's edges on r²SCAN+rVV10's line-up": 2.21}, {"member": "VN(110)", "note": "Its cell has 42 Å², with an electrode strained by up to 7%. It has doubts on a distorted electrode.", "HSE06's edges on r²SCAN+rVV10's line-up": 2.61}, {"member": "VO₂-ended SrVO₃(001)", "note": "Its cell has 75 Å², with an electrode strained by up to 3%. It has doubts on a distorted electrode and spin.", "HSE06's edges on r²SCAN+rVV10's line-up": 1.92}, {"member": "W(110)", "note": "Its cell has 42 Å², with an electrode strained by up to 2%. It has doubts on the k-mesh.", "HSE06's edges on r²SCAN+rVV10's line-up": 3.05}, {"member": "W(111)", "note": "Its cell has 75 Å², with an electrode strained by up to 4%.", "HSE06's edges on r²SCAN+rVV10's line-up": 2.63}, {"member": "W-ended WN(0001)", "note": "Its cell has 58 Å², with an electrode strained by up to 3%.", "HSE06's edges on r²SCAN+rVV10's line-up": 3.17}, {"member": "WSi₂(110)", "note": "Its cell has 75 Å², with an electrode strained by up to 3%. It has doubts on a distorted electrode.", "HSE06's edges on r²SCAN+rVV10's line-up": 3.1}, {"member": "Zr(0001)", "note": "Its cell has 8 Å², with an electrode strained by up to 4%. It has doubts on a distorted electrode. ", "HSE06's edges on r²SCAN+rVV10's line-up": 2.83}, {"member": "Zr-ended ZrB₂(0001)", "note": "Its cell has 8 Å², with an electrode strained by up to 2%.", "HSE06's edges on r²SCAN+rVV10's line-up": 2.93}]}, {"quantity": "the electron barrier at the top electrode, with the polarisation pointing towards it, in eV", "methods_and_checks": ["Each is a shorted, periodic stack at 0 K, relaxed in r²SCAN+rVV10 in VASP from one domain, with interfaces that the learned potential PET-MAD proposed. The other methods are single points on that structure. The electrodes are strained onto the film, by amounts and in cells that can differ between members. An alloy is one ordered arrangement. A stack with an electrode of pure Fe, Co or Ni has collinear spin, and any other has no spin, even if it's magnetic. A barrier is the distance from the Fermi level to the film's band edge, extrapolated to its outermost cations along the straight line of the electrostatic potential at its middle's atoms, whose slope is the field. In a polar (001) fluorite that line is fitted with a tail from each face, which falls to 31% a plane, so its field is the one that the middle would have without the faces' distortions. These ideal interfaces miss our marks against measured ones, which are rough, oxidised and full of defects. Our 52 barriers with HSE06's edges are a mean of 0.6 eV (28%) off, counting three that we couldn't calculate as wholly wrong, and their changes between electrodes 0.47 eV (94%), with 71% of signs right. In GaN the Fermi level always came out too near the valence band, by up to 1.2 eV. In our own tests, HSE06 in the whole stack differed from its edges alone by a mean of 0.15 eV, and by up to 0.7 (25%). An electrode twice as thick moved two stacks' barriers by up to 0.07 eV (3%), and Quantum ESPRESSO matched VASP's PBEsol barriers to a mean of 0.01 eV (under 1%). Faces of nearly the same energy can have very different barriers, and the search can miss a lower one. Between HfO₂, Hf₀.₅Zr₀.₅O₂ and ZrO₂ on one electrode, beyond the usual shift between those films, 30% of the barriers differed by over 0.25 eV (14% of their mean), and the worst by 2.5 eV, which can reverse the change on switching. So such a difference may come from the face that was found, and not from the film or electrode."], "members": [{"member": "Ag(001)", "note": "Its cell has 58 Å², with an electrode strained by up to 7%. It has doubts on a distorted electrode and the k-mesh.", "r²SCAN+rVV10": 2.48, "PBEsol": 2.05, "LDA": 2.14, "RPBE": 2.11, "TASK": 3.22}, {"member": "Ag(110)", "note": "Its cell has 42 Å², with an electrode strained by up to 7%. It has doubts on a distorted electrode and the k-mesh.", "r²SCAN+rVV10": 2.55, "PBEsol": 2.11, "LDA": 2.2, "RPBE": 2.17, "TASK": 3.31}, {"member": "Ag(111)", "note": "Its cell has 58 Å², with an electrode strained by up to 5%. It has doubts on a distorted electrode.", "r²SCAN+rVV10": 2.55, "PBEsol": 2.11, "LDA": 2.2, "RPBE": 2.18, "TASK": 3.29}, {"member": "Al(001)", "note": "Its cell has 58 Å², with an electrode strained by up to 5%. It has doubts on a distorted electrode.", "r²SCAN+rVV10": 2.31, "PBEsol": 1.85, "LDA": 1.92, "RPBE": 1.96, "TASK": 3.14}, {"member": "Al(110)", "note": "Its cell has 42 Å², with an electrode strained by up to 5%. It has doubts on the k-mesh.", "r²SCAN+rVV10": 2.47, "PBEsol": 2.02, "LDA": 2.09, "RPBE": 2.12, "TASK": 3.27}, {"member": "Al(111)", "note": "Its cell has 58 Å², with an electrode strained by up to 3%. It has doubts on a distorted electrode.", "r²SCAN+rVV10": 2.35, "PBEsol": 1.89, "LDA": 1.97, "RPBE": 2.0, "TASK": 3.14}, {"member": "Al-ended CoAl(001)", "note": "Its cell has 58 Å², with an electrode strained by up to 5%.", "r²SCAN+rVV10": 2.91, "PBEsol": 2.41, "LDA": 2.48, "RPBE": 2.52}, {"member": "Al-ended NiAl(001)", "note": "Its cell has 58 Å², with an electrode strained by up to 6%. It has doubts on the k-mesh.", "r²SCAN+rVV10": 2.81, "PBEsol": 2.31, "LDA": 2.38, "RPBE": 2.42}, {"member": "Au(111)", "note": "Its cell has 8 Å², with an electrode strained by up to 7%. It has doubts on the k-mesh.", "r²SCAN+rVV10": 2.99, "PBEsol": 2.49, "LDA": 2.59, "RPBE": 2.55, "TASK": 3.89}, {"member": "B-ended TiB₂(0001)", "note": "Its cell has 8 Å², with an electrode strained by up to 3%. It has doubts on the k-mesh.", "r²SCAN+rVV10": 3.27, "PBEsol": 2.81, "LDA": 2.9, "RPBE": 2.9, "TASK": 4.12}, {"member": "B-ended ZrB₂(0001)", "note": "Its cell has 8 Å², with an electrode strained by up to 2%. It has doubts on the k-mesh.", "r²SCAN+rVV10": 3.5, "PBEsol": 3.0, "LDA": 3.08, "RPBE": 3.1, "TASK": 4.4}, {"member": "C-ended TaC(111)", "note": "Its cell has 8 Å², with an electrode strained by up to 2%.", "r²SCAN+rVV10": 3.34, "PBEsol": 2.83, "LDA": 2.92, "RPBE": 2.92, "TASK": 4.22}, {"member": "C-ended TiC(111)", "note": "Its cell has 8 Å², with an electrode strained by up to 2%.", "r²SCAN+rVV10": 4.07, "PBEsol": 3.46, "LDA": 3.54, "RPBE": 3.56, "TASK": 5.05}, {"member": "Co(0001)", "note": "Its cell has 58 Å², with an electrode strained by up to 4%. It has doubts on a distorted electrode.", "r²SCAN+rVV10": 3.01, "PBEsol": 2.53, "LDA": 2.63, "RPBE": 2.61}, {"member": "Co-ended CoAl(001)", "note": "Its cell has 58 Å², with an electrode strained by up to 5%. It has doubts on spin.", "r²SCAN+rVV10": 2.5, "PBEsol": 2.12, "LDA": 2.22, "RPBE": 2.17}, {"member": "Co-ended CoSi₂(001)", "note": "Its cell has 42 Å², with an electrode strained by up to 3%. It has doubts on a distorted electrode.", "r²SCAN+rVV10": 2.19, "PBEsol": 1.78, "LDA": 1.87, "RPBE": 1.85}, {"member": "CoAl(110)", "note": "Its cell has 42 Å², with an electrode strained by up to 5%. It has doubts on spin.", "r²SCAN+rVV10": 3.07, "PBEsol": 2.55, "LDA": 2.62, "RPBE": 2.65}, {"member": "CoSi₂(110)", "note": "Its cell has 83 Å², with an electrode strained by up to 3%.", "r²SCAN+rVV10": 2.88, "PBEsol": 2.38, "LDA": 2.46, "RPBE": 2.49}, {"member": "Cr(001)", "note": "Its cell has 58 Å², with an electrode strained by up to 5%. It has doubts on spin.", "r²SCAN+rVV10": 2.36, "PBEsol": 1.94, "LDA": 2.04, "RPBE": 2.02}, {"member": "Cr(110)", "note": "Its cell has 50 Å², with an electrode strained by up to 4%. It has doubts on spin.", "r²SCAN+rVV10": 2.97, "PBEsol": 2.47, "LDA": 2.55, "RPBE": 2.56}, {"member": "Cr(111)", "note": "Its cell has 58 Å², with an electrode strained by up to 3%. The film is reconstructed at the face that the polarisation points towards, which can move a barrier by several tenths of an eV. It has doubts on a distorted electrode.", "r²SCAN+rVV10": 2.63, "PBEsol": 2.18, "LDA": 2.26, "RPBE": 2.26}, {"member": "Cu(001)", "note": "Its cell has 42 Å², with an electrode strained by up to 6%.", "r²SCAN+rVV10": 2.63, "PBEsol": 2.16, "LDA": 2.25, "RPBE": 2.23}, {"member": "Cu(110)", "note": "Its cell has 83 Å², with an electrode strained by up to 5%.", "r²SCAN+rVV10": 2.57, "PBEsol": 2.11, "LDA": 2.19, "RPBE": 2.18}, {"member": "Cu(111)", "note": "Its cell has 75 Å², with an electrode strained by up to 2%.", "r²SCAN+rVV10": 2.8, "PBEsol": 2.32, "LDA": 2.4, "RPBE": 2.4}, {"member": "Hf(0001)", "note": "Its cell has 8 Å², with an electrode strained by up to 3%. ", "r²SCAN+rVV10": 2.8, "PBEsol": 2.33, "LDA": 2.4, "RPBE": 2.43, "TASK": 3.57}, {"member": "Hf-ended HfN(111)", "note": "Its cell has 8 Å², with an electrode strained by up to 3%.", "r²SCAN+rVV10": 2.29, "PBEsol": 1.89, "LDA": 1.99, "RPBE": 1.97, "TASK": 3.0}, {"member": "HfN(110)", "note": "Its cell has 83 Å², with an electrode strained by up to 3%. The film is reconstructed at the face that the polarisation points towards, which can move a barrier by several tenths of an eV. It has doubts on the k-mesh.", "r²SCAN+rVV10": 1.68, "PBEsol": 1.37, "LDA": 1.46, "RPBE": 1.41, "TASK": 2.32}, {"member": "Ir(001)", "note": "Its cell has 58 Å², with an electrode strained by up to 1%.", "r²SCAN+rVV10": 3.67, "PBEsol": 3.12, "LDA": 3.2, "RPBE": 3.2, "TASK": 4.56}, {"member": "Ir(110)", "note": "Its cell has 42 Å², with an electrode strained by up to 1%.", "r²SCAN+rVV10": 2.8, "PBEsol": 2.33, "LDA": 2.42, "RPBE": 2.41, "TASK": 3.65}, {"member": "Ir(111)", "note": "Its cell has 25 Å², with an electrode strained by up to 1%.", "r²SCAN+rVV10": 3.44, "PBEsol": 2.9, "LDA": 2.98, "RPBE": 2.99, "TASK": 4.33}, {"member": "IrAl(110)", "note": "Its cell has 83 Å², with an electrode strained by up to 6%. It has doubts on the k-mesh.", "r²SCAN+rVV10": 3.11, "PBEsol": 2.58, "LDA": 2.65, "RPBE": 2.68, "TASK": 3.96}, {"member": "IrO₂-ended SrIrO₃(001)", "note": "Its cell has 75 Å², with an electrode strained by up to 4%. It has doubts on a distorted electrode and spin. ", "r²SCAN+rVV10": 2.94, "PBEsol": 2.4, "LDA": 2.5, "RPBE": 2.48, "TASK": 3.81}, {"member": "LaO-ended LaNiO₃(001)", "note": "Its cell has 42 Å², with an electrode strained by up to 4%. It has doubts on a distorted electrode and carriers that may spill into the film in r²SCAN+rVV10.", "r²SCAN+rVV10": 0.17, "PBEsol": 0.02, "LDA": 0.12, "RPBE": -0.05}, {"member": "Mo(110)", "note": "Its cell has 42 Å², with an electrode strained by up to 1%. It has doubts on the k-mesh.", "r²SCAN+rVV10": 2.92, "PBEsol": 2.44, "LDA": 2.53, "RPBE": 2.54, "TASK": 3.7}, {"member": "Mo(111)", "note": "Its cell has 75 Å², with an electrode strained by up to 5%. The film is reconstructed at the face that the polarisation points towards, which can move a barrier by several tenths of an eV. It has doubts on a distorted electrode.", "r²SCAN+rVV10": 2.79, "PBEsol": 2.32, "LDA": 2.4, "RPBE": 2.41, "TASK": 3.62}, {"member": "Mo-ended MoN(0001)", "note": "Its cell has 58 Å², with an electrode strained by up to 4%.", "r²SCAN+rVV10": 3.11, "PBEsol": 2.63, "LDA": 2.72, "RPBE": 2.72, "TASK": 3.89}, {"member": "MoO₂-ended SrMoO₃(001)", "note": "Its cell has 75 Å², with an electrode strained by up to 5%. It has doubts on a distorted electrode and spin. ", "r²SCAN+rVV10": 2.25, "PBEsol": 1.86, "LDA": 1.97, "RPBE": 1.93, "TASK": 3.02}, {"member": "MoSi₂(110)", "note": "Its cell has 75 Å², with an electrode strained by up to 3%. It has doubts on a distorted electrode.", "r²SCAN+rVV10": 2.72, "PBEsol": 2.26, "LDA": 2.34, "RPBE": 2.35, "TASK": 3.51}, {"member": "N-ended HfN(111)", "note": "Its cell has 8 Å², with an electrode strained by up to 3%.", "r²SCAN+rVV10": 2.69, "PBEsol": 2.37, "LDA": 2.49, "RPBE": 2.38, "TASK": 3.39}, {"member": "N-ended MoN(0001)", "note": "Its cell has 58 Å², with an electrode strained by up to 4%. It has doubts on a distorted electrode.", "r²SCAN+rVV10": 3.94, "PBEsol": 3.35, "LDA": 3.46, "RPBE": 3.44, "TASK": 4.93}, {"member": "N-ended NbN(111)", "note": "Its cell has 8 Å², with an electrode strained by up to 0%. It has doubts on a distorted electrode.", "r²SCAN+rVV10": 3.27, "PBEsol": 2.81, "LDA": 2.92, "RPBE": 2.88, "TASK": 4.13}, {"member": "N-ended TiN(111)", "note": "Its cell has 8 Å², with an electrode strained by up to 4%. It has doubts on a distorted electrode and the k-mesh.", "r²SCAN+rVV10": 3.14, "PBEsol": 2.74, "LDA": 2.87, "RPBE": 2.78, "TASK": 3.9}, {"member": "N-ended VN(111)", "note": "Its cell has 58 Å², with an electrode strained by up to 6%. It has doubts on a distorted electrode.", "r²SCAN+rVV10": 4.1, "PBEsol": 3.5, "LDA": 3.61, "RPBE": 3.59}, {"member": "N-ended WN(0001)", "note": "Its cell has 58 Å², with an electrode strained by up to 3%. It has doubts on a distorted electrode and spin.", "r²SCAN+rVV10": 4.14, "PBEsol": 3.5, "LDA": 3.61, "RPBE": 3.6, "TASK": 5.19}, {"member": "Nb(110)", "note": "Its cell has 67 Å², with an electrode strained by up to 4%.", "r²SCAN+rVV10": 2.74, "PBEsol": 2.26, "LDA": 2.34, "RPBE": 2.35, "TASK": 3.51}, {"member": "Nb(111)", "note": "Its cell has 58 Å², with an electrode strained by up to 2%. The film is reconstructed at the face that the polarisation points towards, which can move a barrier by several tenths of an eV. It has doubts on a distorted electrode.", "r²SCAN+rVV10": 2.68, "PBEsol": 2.21, "LDA": 2.29, "RPBE": 2.3, "TASK": 3.49}, {"member": "Nb-ended NbN(111)", "note": "Its cell has 8 Å², with an electrode strained by up to 0%. It has doubts on a distorted electrode.", "r²SCAN+rVV10": 2.25, "PBEsol": 1.84, "LDA": 1.93, "RPBE": 1.92, "TASK": 2.99}, {"member": "NbN(110)", "note": "Its cell has 83 Å², with an electrode strained by up to 2%.", "r²SCAN+rVV10": 2.29, "PBEsol": 1.88, "LDA": 1.97, "RPBE": 1.96, "TASK": 3.04}, {"member": "NbO₂-ended SrNbO₃(001)", "note": "Its cell has 75 Å², with an electrode strained by up to 6%. It has doubts on a distorted electrode and the k-mesh.", "r²SCAN+rVV10": 2.04, "PBEsol": 1.73, "LDA": 1.84, "RPBE": 1.78, "TASK": 2.68}, {"member": "Ni(001)", "note": "Its cell has 83 Å², with an electrode strained by up to 6%.", "r²SCAN+rVV10": 3.09, "PBEsol": 2.64, "LDA": 2.73, "RPBE": 2.71}, {"member": "Ni(110)", "note": "Its cell has 67 Å², with an electrode strained by up to 4%.", "r²SCAN+rVV10": 2.71, "PBEsol": 2.33, "LDA": 2.43, "RPBE": 2.39}, {"member": "Ni(111)", "note": "Its cell has 33 Å², with an electrode strained by up to 4%.", "r²SCAN+rVV10": 3.17, "PBEsol": 2.67, "LDA": 2.76, "RPBE": 2.75}, {"member": "Ni-ended NiAl(001)", "note": "Its cell has 58 Å², with an electrode strained by up to 6%.", "r²SCAN+rVV10": 2.81, "PBEsol": 2.32, "LDA": 2.42, "RPBE": 2.4}, {"member": "Ni-ended NiSi₂(001)", "note": "Its cell has 75 Å², with an electrode strained by up to 4%. It has doubts on a distorted electrode.", "r²SCAN+rVV10": 2.19, "PBEsol": 1.76, "LDA": 1.85, "RPBE": 1.84}, {"member": "NiAl(110)", "note": "Its cell has 42 Å², with an electrode strained by up to 6%.", "r²SCAN+rVV10": 2.78, "PBEsol": 2.29, "LDA": 2.37, "RPBE": 2.39}, {"member": "NiO₂-ended LaNiO₃(001)", "note": "Its cell has 42 Å², with an electrode strained by up to 4%. It has doubts on a distorted electrode and spin. ", "r²SCAN+rVV10": 3.41, "PBEsol": 2.97, "LDA": 3.11, "RPBE": 3.02}, {"member": "NiSi₂(110)", "note": "Its cell has 83 Å², with an electrode strained by up to 2%. It has doubts on a distorted electrode.", "r²SCAN+rVV10": 2.53, "PBEsol": 2.05, "LDA": 2.12, "RPBE": 2.16}, {"member": "O-ended IrO₂(100)", "note": "Its cell has 83 Å², with an electrode strained by up to 2%. It has doubts on a distorted electrode. ", "r²SCAN+rVV10": 3.29, "PBEsol": 2.76, "LDA": 2.87, "RPBE": 2.84, "TASK": 4.21}, {"member": "O-ended IrO₂(101)", "note": "Its cell has 50 Å², with an electrode strained by up to 4%. It has doubts on a distorted electrode. ", "r²SCAN+rVV10": 3.04, "PBEsol": 2.51, "LDA": 2.62, "RPBE": 2.59, "TASK": 3.95}, {"member": "O-ended RuO₂(100)", "note": "Its cell has 83 Å², with an electrode strained by up to 2%. It has doubts on a distorted electrode and spin. ", "r²SCAN+rVV10": 2.29, "PBEsol": 1.83, "LDA": 1.93, "RPBE": 1.88, "TASK": 3.07}, {"member": "O-ended RuO₂(101)", "note": "Its cell has 50 Å², with an electrode strained by up to 4%. It has doubts on a distorted electrode. ", "r²SCAN+rVV10": 2.74, "PBEsol": 2.28, "LDA": 2.39, "RPBE": 2.35, "TASK": 3.58}, {"member": "Pd(001)", "note": "Its cell has 58 Å², with an electrode strained by up to 3%.", "r²SCAN+rVV10": 3.15, "PBEsol": 2.65, "LDA": 2.75, "RPBE": 2.72, "TASK": 4.01}, {"member": "Pd(110)", "note": "Its cell has 42 Å², with an electrode strained by up to 3%.", "r²SCAN+rVV10": 2.95, "PBEsol": 2.46, "LDA": 2.56, "RPBE": 2.53, "TASK": 3.78}, {"member": "Pd(111)", "note": "Its cell has 25 Å², with an electrode strained by up to 3%.", "r²SCAN+rVV10": 3.23, "PBEsol": 2.73, "LDA": 2.83, "RPBE": 2.8, "TASK": 4.1}, {"member": "Pt(001)", "note": "Its cell has 58 Å², with an electrode strained by up to 3%.", "r²SCAN+rVV10": 3.62, "PBEsol": 3.08, "LDA": 3.17, "RPBE": 3.15, "TASK": 4.55}, {"member": "Pt(110)", "note": "Its cell has 42 Å², with an electrode strained by up to 3%. It has doubts on a distorted electrode.", "r²SCAN+rVV10": 3.41, "PBEsol": 2.9, "LDA": 2.99, "RPBE": 2.97, "TASK": 4.33}, {"member": "Pt(111)", "note": "Its cell has 25 Å², with an electrode strained by up to 3%. It has doubts on a distorted electrode.", "r²SCAN+rVV10": 3.47, "PBEsol": 2.95, "LDA": 3.03, "RPBE": 3.02, "TASK": 4.4}, {"member": "Re(0001)", "note": "Its cell has 25 Å², with an electrode strained by up to 3%.", "r²SCAN+rVV10": 2.84, "PBEsol": 2.38, "LDA": 2.46, "RPBE": 2.46, "TASK": 3.63}, {"member": "Rh(001)", "note": "Its cell has 42 Å², with an electrode strained by up to 4%.", "r²SCAN+rVV10": 3.24, "PBEsol": 2.72, "LDA": 2.81, "RPBE": 2.8, "TASK": 4.1}, {"member": "Rh(110)", "note": "Its cell has 42 Å², with an electrode strained by up to 2%.", "r²SCAN+rVV10": 2.53, "PBEsol": 2.1, "LDA": 2.19, "RPBE": 2.17, "TASK": 3.36}, {"member": "Rh(111)", "note": "Its cell has 25 Å², with an electrode strained by up to 0%.", "r²SCAN+rVV10": 3.32, "PBEsol": 2.8, "LDA": 2.89, "RPBE": 2.88, "TASK": 4.18}, {"member": "RhAl(110)", "note": "Its cell has 83 Å², with an electrode strained by up to 6%. It has doubts on the k-mesh.", "r²SCAN+rVV10": 2.97, "PBEsol": 2.46, "LDA": 2.53, "RPBE": 2.55, "TASK": 3.8}, {"member": "Ru(0001)", "note": "Its cell has 25 Å², with an electrode strained by up to 1%. It has doubts on the k-mesh.", "r²SCAN+rVV10": 3.19, "PBEsol": 2.7, "LDA": 2.79, "RPBE": 2.79, "TASK": 4.01}, {"member": "RuAl(110)", "note": "Its cell has 83 Å², with an electrode strained by up to 6%. It has doubts on a distorted electrode.", "r²SCAN+rVV10": 3.0, "PBEsol": 2.5, "LDA": 2.58, "RPBE": 2.6, "TASK": 3.84}, {"member": "RuO₂-ended SrRuO₃(001)", "note": "Its cell has 75 Å², with an electrode strained by up to 3%. It has doubts on a distorted electrode and spin. ", "r²SCAN+rVV10": 2.37, "PBEsol": 1.9, "LDA": 1.99, "RPBE": 1.96, "TASK": 3.19}, {"member": "Si-ended CoSi₂(001)", "note": "Its cell has 42 Å², with an electrode strained by up to 3%. It has doubts on a distorted electrode.", "r²SCAN+rVV10": 2.7, "PBEsol": 2.21, "LDA": 2.28, "RPBE": 2.33}, {"member": "Si-ended CoSi₂(111)", "note": "Its cell has 33 Å², with an electrode strained by up to 5%. It has doubts on a distorted electrode.", "r²SCAN+rVV10": 2.44, "PBEsol": 1.96, "LDA": 2.04, "RPBE": 2.07}, {"member": "Si-ended NiSi₂(001)", "note": "Its cell has 75 Å², with an electrode strained by up to 4%. It has doubts on a distorted electrode and the k-mesh.", "r²SCAN+rVV10": 2.29, "PBEsol": 1.85, "LDA": 1.91, "RPBE": 1.96}, {"member": "Si-ended NiSi₂(111)", "note": "Its cell has 33 Å², with an electrode strained by up to 6%. It has doubts on a distorted electrode.", "r²SCAN+rVV10": 2.86, "PBEsol": 2.34, "LDA": 2.42, "RPBE": 2.46}, {"member": "SrO-ended SrIrO₃(001)", "note": "Its cell has 75 Å², with an electrode strained by up to 4%. It has doubts on a distorted electrode and spin. ", "r²SCAN+rVV10": 1.99, "PBEsol": 1.59, "LDA": 1.66, "RPBE": 1.62, "TASK": 2.79}, {"member": "SrO-ended SrMoO₃(001)", "note": "Its cell has 75 Å², with an electrode strained by up to 5%. It has doubts on a distorted electrode and spin. ", "r²SCAN+rVV10": 0.57, "PBEsol": 0.3, "LDA": 0.36, "RPBE": 0.36, "TASK": 1.12}, {"member": "SrO-ended SrNbO₃(001)", "note": "Its cell has 75 Å², with an electrode strained by up to 6%. It has doubts on a distorted electrode, the k-mesh and spin.", "PBEsol": 0.45, "LDA": 0.52, "RPBE": 0.52, "TASK": 1.29}, {"member": "SrO-ended SrRuO₃(001)", "note": "Its cell has 75 Å², with an electrode strained by up to 3%. It has doubts on a distorted electrode and spin. ", "r²SCAN+rVV10": 0.1, "PBEsol": -0.12, "LDA": -0.04, "RPBE": -0.1, "TASK": 0.73}, {"member": "SrO-ended SrVO₃(001)", "note": "Its cell has 75 Å², with an electrode strained by up to 3%. It has doubts on a distorted electrode, spin and carriers that may spill into the film in r²SCAN+rVV10. ", "r²SCAN+rVV10": 0.17, "PBEsol": -0.02, "LDA": 0.05, "RPBE": 0.02}, {"member": "Ta(110)", "note": "Its cell has 67 Å², with an electrode strained by up to 4%.", "r²SCAN+rVV10": 2.73, "PBEsol": 2.25, "LDA": 2.34, "RPBE": 2.34, "TASK": 3.51}, {"member": "Ta(111)", "note": "Its cell has 58 Å², with an electrode strained by up to 2%. The film is reconstructed at the face that the polarisation points towards, which can move a barrier by several tenths of an eV. It has doubts on a distorted electrode.", "r²SCAN+rVV10": 2.61, "PBEsol": 2.16, "LDA": 2.23, "RPBE": 2.25, "TASK": 3.43}, {"member": "Ta-ended TaC(111)", "note": "Its cell has 8 Å², with an electrode strained by up to 2%.", "r²SCAN+rVV10": 1.8, "PBEsol": 1.45, "LDA": 1.56, "RPBE": 1.52, "TASK": 2.47}, {"member": "TaC(110)", "note": "Its cell has 83 Å², with an electrode strained by up to 2%. It has doubts on a distorted electrode.", "r²SCAN+rVV10": 2.58, "PBEsol": 2.14, "LDA": 2.23, "RPBE": 2.22, "TASK": 3.37}, {"member": "Ti(0001)", "note": "Its cell has 8 Å², with an electrode strained by up to 6%. The film is reconstructed at the face that the polarisation points towards, which can move a barrier by several tenths of an eV. ", "r²SCAN+rVV10": 3.21, "PBEsol": 2.67, "LDA": 2.75, "RPBE": 2.8, "TASK": 4.12}, {"member": "Ti-ended TiB₂(0001)", "note": "Its cell has 8 Å², with an electrode strained by up to 3%.", "r²SCAN+rVV10": 2.66, "PBEsol": 2.24, "LDA": 2.33, "RPBE": 2.31, "TASK": 3.42}, {"member": "Ti-ended TiC(111)", "note": "Its cell has 8 Å², with an electrode strained by up to 2%. The film is reconstructed at the face that the polarisation points towards, which can move a barrier by several tenths of an eV.", "r²SCAN+rVV10": 2.87, "PBEsol": 2.44, "LDA": 2.53, "RPBE": 2.53, "TASK": 3.66}, {"member": "Ti-ended TiN(111)", "note": "Its cell has 8 Å², with an electrode strained by up to 4%. The film is reconstructed at the face that the polarisation points towards, which can move a barrier by several tenths of an eV. It has doubts on spin.", "r²SCAN+rVV10": 2.49, "PBEsol": 2.09, "LDA": 2.19, "RPBE": 2.17, "TASK": 3.25}, {"member": "TiC(110)", "note": "Its cell has 83 Å², with an electrode strained by up to 4%. It has doubts on a distorted electrode and spin. ", "r²SCAN+rVV10": 2.22, "PBEsol": 1.83, "LDA": 1.92, "RPBE": 1.9, "TASK": 2.93}, {"member": "TiN(110)", "note": "Its cell has 83 Å², with an electrode strained by up to 6%. It has doubts on spin.", "r²SCAN+rVV10": 2.08, "PBEsol": 1.67, "LDA": 1.76, "RPBE": 1.75, "TASK": 2.83}, {"member": "V(110)", "note": "Its cell has 67 Å², with an electrode strained by up to 5%.", "r²SCAN+rVV10": 2.9, "PBEsol": 2.41, "LDA": 2.49, "RPBE": 2.5}, {"member": "V(111)", "note": "Its cell has 58 Å², with an electrode strained by up to 3%. It has doubts on a distorted electrode.", "r²SCAN+rVV10": 2.39, "PBEsol": 1.93, "LDA": 2.02, "RPBE": 2.02}, {"member": "V-ended VN(111)", "note": "Its cell has 58 Å², with an electrode strained by up to 6%. It has doubts on a distorted electrode and spin.", "r²SCAN+rVV10": 2.99, "PBEsol": 2.51, "LDA": 2.59, "RPBE": 2.6}, {"member": "VN(001)", "note": "Its cell has 58 Å², with an electrode strained by up to 7%. It has doubts on a distorted electrode and spin.", "r²SCAN+rVV10": 2.11, "PBEsol": 1.78, "LDA": 1.9, "RPBE": 1.81}, {"member": "VN(110)", "note": "Its cell has 42 Å², with an electrode strained by up to 7%. It has doubts on a distorted electrode.", "r²SCAN+rVV10": 2.52, "PBEsol": 2.1, "LDA": 2.21, "RPBE": 2.17}, {"member": "VO₂-ended SrVO₃(001)", "note": "Its cell has 75 Å², with an electrode strained by up to 3%. It has doubts on a distorted electrode and spin.", "r²SCAN+rVV10": 1.82, "PBEsol": 1.42, "LDA": 1.55, "RPBE": 1.48}, {"member": "W(110)", "note": "Its cell has 42 Å², with an electrode strained by up to 2%. It has doubts on the k-mesh.", "r²SCAN+rVV10": 2.96, "PBEsol": 2.49, "LDA": 2.56, "RPBE": 2.58, "TASK": 3.75}, {"member": "W(111)", "note": "Its cell has 75 Å², with an electrode strained by up to 4%.", "r²SCAN+rVV10": 2.54, "PBEsol": 2.09, "LDA": 2.17, "RPBE": 2.18, "TASK": 3.31}, {"member": "W-ended WN(0001)", "note": "Its cell has 58 Å², with an electrode strained by up to 3%.", "r²SCAN+rVV10": 3.07, "PBEsol": 2.58, "LDA": 2.67, "RPBE": 2.68, "TASK": 3.88}, {"member": "WSi₂(110)", "note": "Its cell has 75 Å², with an electrode strained by up to 3%. It has doubts on a distorted electrode.", "r²SCAN+rVV10": 3.01, "PBEsol": 2.51, "LDA": 2.58, "RPBE": 2.61, "TASK": 3.84}, {"member": "Zr(0001)", "note": "Its cell has 8 Å², with an electrode strained by up to 4%. It has doubts on a distorted electrode. ", "r²SCAN+rVV10": 2.73, "PBEsol": 2.23, "LDA": 2.3, "RPBE": 2.33, "TASK": 3.52}, {"member": "Zr-ended ZrB₂(0001)", "note": "Its cell has 8 Å², with an electrode strained by up to 2%.", "r²SCAN+rVV10": 2.84, "PBEsol": 2.4, "LDA": 2.49, "RPBE": 2.48, "TASK": 3.62}]}, {"quantity": "the electron barrier at the top electrode, with the polarisation pointing away from it, with HSE06's band edges, in eV", "methods_and_checks": ["Each is a shorted, periodic stack at 0 K, relaxed in r²SCAN+rVV10 in VASP from one domain, with interfaces that the learned potential PET-MAD proposed. The other methods are single points on that structure. The electrodes are strained onto the film, by amounts and in cells that can differ between members. An alloy is one ordered arrangement. A stack with an electrode of pure Fe, Co or Ni has collinear spin, and any other has no spin, even if it's magnetic. A barrier is the distance from the Fermi level to the film's band edge, extrapolated to its outermost cations along the straight line of the electrostatic potential at its middle's atoms, whose slope is the field. In a polar (001) fluorite that line is fitted with a tail from each face, which falls to 31% a plane, so its field is the one that the middle would have without the faces' distortions. The values with HSE06's edges are r²SCAN+rVV10's, moved by HSE06's shift of the edge in the film's bulk, so for one bulk their changes are r²SCAN+rVV10's own. These ideal interfaces miss our marks against measured ones, which are rough, oxidised and full of defects. Our 52 barriers with HSE06's edges are a mean of 0.6 eV (28%) off, counting three that we couldn't calculate as wholly wrong, and their changes between electrodes 0.47 eV (94%), with 71% of signs right. In GaN the Fermi level always came out too near the valence band, by up to 1.2 eV. In our own tests, HSE06 in the whole stack differed from its edges alone by a mean of 0.15 eV, and by up to 0.7 (25%). An electrode twice as thick moved two stacks' barriers by up to 0.07 eV (3%), and Quantum ESPRESSO matched VASP's PBEsol barriers to a mean of 0.01 eV (under 1%). Faces of nearly the same energy can have very different barriers, and the search can miss a lower one. Between HfO₂, Hf₀.₅Zr₀.₅O₂ and ZrO₂ on one electrode, beyond the usual shift between those films, 30% of the barriers differed by over 0.25 eV (14% of their mean), and the worst by 2.5 eV, which can reverse the change on switching. So such a difference may come from the face that was found, and not from the film or electrode."], "members": [{"member": "Ag(001)", "note": "Its cell has 58 Å², with an electrode strained by up to 7%. It has doubts on a distorted electrode and the k-mesh.", "HSE06's edges on r²SCAN+rVV10's line-up": 4.08}, {"member": "Ag(110)", "note": "Its cell has 42 Å², with an electrode strained by up to 7%. It has doubts on a distorted electrode and the k-mesh.", "HSE06's edges on r²SCAN+rVV10's line-up": 4.06}, {"member": "Ag(111)", "note": "Its cell has 58 Å², with an electrode strained by up to 5%. It has doubts on a distorted electrode.", "HSE06's edges on r²SCAN+rVV10's line-up": 3.93}, {"member": "Al(001)", "note": "Its cell has 58 Å², with an electrode strained by up to 5%. It has doubts on a distorted electrode.", "HSE06's edges on r²SCAN+rVV10's line-up": 2.36}, {"member": "Al(110)", "note": "Its cell has 42 Å², with an electrode strained by up to 5%. It has doubts on the k-mesh.", "HSE06's edges on r²SCAN+rVV10's line-up": 2.53}, {"member": "Al(111)", "note": "Its cell has 58 Å², with an electrode strained by up to 3%. It has doubts on a distorted electrode.", "HSE06's edges on r²SCAN+rVV10's line-up": 2.35}, {"member": "Al-ended CoAl(001)", "note": "Its cell has 58 Å², with an electrode strained by up to 5%.", "HSE06's edges on r²SCAN+rVV10's line-up": 1.84}, {"member": "Al-ended NiAl(001)", "note": "Its cell has 58 Å², with an electrode strained by up to 6%. It has doubts on the k-mesh.", "HSE06's edges on r²SCAN+rVV10's line-up": 1.95}, {"member": "Au(111)", "note": "Its cell has 8 Å², with an electrode strained by up to 7%. It has doubts on the k-mesh.", "HSE06's edges on r²SCAN+rVV10's line-up": 4.19}, {"member": "B-ended TiB₂(0001)", "note": "Its cell has 8 Å², with an electrode strained by up to 3%. It has doubts on the k-mesh.", "HSE06's edges on r²SCAN+rVV10's line-up": 2.14}, {"member": "B-ended ZrB₂(0001)", "note": "Its cell has 8 Å², with an electrode strained by up to 2%. It has doubts on the k-mesh.", "HSE06's edges on r²SCAN+rVV10's line-up": 2.19}, {"member": "C-ended TaC(111)", "note": "Its cell has 8 Å², with an electrode strained by up to 2%.", "HSE06's edges on r²SCAN+rVV10's line-up": 1.75}, {"member": "C-ended TiC(111)", "note": "Its cell has 8 Å², with an electrode strained by up to 2%.", "HSE06's edges on r²SCAN+rVV10's line-up": 1.45}, {"member": "Co(0001)", "note": "Its cell has 58 Å², with an electrode strained by up to 4%. It has doubts on a distorted electrode.", "HSE06's edges on r²SCAN+rVV10's line-up": 2.95}, {"member": "Co-ended CoAl(001)", "note": "Its cell has 58 Å², with an electrode strained by up to 5%. It has doubts on spin.", "HSE06's edges on r²SCAN+rVV10's line-up": 3.21}, {"member": "Co-ended CoSi₂(001)", "note": "Its cell has 42 Å², with an electrode strained by up to 3%. It has doubts on a distorted electrode.", "HSE06's edges on r²SCAN+rVV10's line-up": 3.7}, {"member": "CoAl(110)", "note": "Its cell has 42 Å², with an electrode strained by up to 5%. It has doubts on spin.", "HSE06's edges on r²SCAN+rVV10's line-up": 2.61}, {"member": "CoSi₂(110)", "note": "Its cell has 83 Å², with an electrode strained by up to 3%.", "HSE06's edges on r²SCAN+rVV10's line-up": 1.82}, {"member": "Cr(001)", "note": "Its cell has 58 Å², with an electrode strained by up to 5%. It has doubts on spin.", "HSE06's edges on r²SCAN+rVV10's line-up": 2.44}, {"member": "Cr(110)", "note": "Its cell has 50 Å², with an electrode strained by up to 4%. It has doubts on spin.", "HSE06's edges on r²SCAN+rVV10's line-up": 2.24}, {"member": "Cr(111)", "note": "Its cell has 58 Å², with an electrode strained by up to 3%. The film is reconstructed at the face that the polarisation points towards, which can move a barrier by several tenths of an eV. It has doubts on a distorted electrode.", "HSE06's edges on r²SCAN+rVV10's line-up": 2.32}, {"member": "Cu(001)", "note": "Its cell has 42 Å², with an electrode strained by up to 6%.", "HSE06's edges on r²SCAN+rVV10's line-up": 3.59}, {"member": "Cu(110)", "note": "Its cell has 83 Å², with an electrode strained by up to 5%.", "HSE06's edges on r²SCAN+rVV10's line-up": 3.86}, {"member": "Cu(111)", "note": "Its cell has 75 Å², with an electrode strained by up to 2%.", "HSE06's edges on r²SCAN+rVV10's line-up": 3.29}, {"member": "Hf(0001)", "note": "Its cell has 8 Å², with an electrode strained by up to 3%. ", "HSE06's edges on r²SCAN+rVV10's line-up": 2.48}, {"member": "Hf-ended HfN(111)", "note": "Its cell has 8 Å², with an electrode strained by up to 3%.", "HSE06's edges on r²SCAN+rVV10's line-up": 0.75}, {"member": "HfN(110)", "note": "Its cell has 83 Å², with an electrode strained by up to 3%. The film is reconstructed at the face that the polarisation points towards, which can move a barrier by several tenths of an eV. It has doubts on the k-mesh.", "HSE06's edges on r²SCAN+rVV10's line-up": 2.9}, {"member": "Ir(001)", "note": "Its cell has 58 Å², with an electrode strained by up to 1%.", "HSE06's edges on r²SCAN+rVV10's line-up": 3.21}, {"member": "Ir(110)", "note": "Its cell has 42 Å², with an electrode strained by up to 1%.", "HSE06's edges on r²SCAN+rVV10's line-up": 3.43}, {"member": "Ir(111)", "note": "Its cell has 25 Å², with an electrode strained by up to 1%.", "HSE06's edges on r²SCAN+rVV10's line-up": 3.33}, {"member": "IrAl(110)", "note": "Its cell has 83 Å², with an electrode strained by up to 6%. It has doubts on the k-mesh.", "HSE06's edges on r²SCAN+rVV10's line-up": 3.16}, {"member": "IrO₂-ended SrIrO₃(001)", "note": "Its cell has 75 Å², with an electrode strained by up to 4%. It has doubts on a distorted electrode and spin. ", "HSE06's edges on r²SCAN+rVV10's line-up": 3.52}, {"member": "LaO-ended LaNiO₃(001)", "note": "Its cell has 42 Å², with an electrode strained by up to 4%. It has doubts on a distorted electrode and carriers that may spill into the film in r²SCAN+rVV10.", "HSE06's edges on r²SCAN+rVV10's line-up": 4.68}, {"member": "Mo(110)", "note": "Its cell has 42 Å², with an electrode strained by up to 1%. It has doubts on the k-mesh.", "HSE06's edges on r²SCAN+rVV10's line-up": 2.38}, {"member": "Mo(111)", "note": "Its cell has 75 Å², with an electrode strained by up to 5%. The film is reconstructed at the face that the polarisation points towards, which can move a barrier by several tenths of an eV. It has doubts on a distorted electrode.", "HSE06's edges on r²SCAN+rVV10's line-up": 2.92}, {"member": "Mo-ended MoN(0001)", "note": "Its cell has 58 Å², with an electrode strained by up to 4%.", "HSE06's edges on r²SCAN+rVV10's line-up": 2.56}, {"member": "MoO₂-ended SrMoO₃(001)", "note": "Its cell has 75 Å², with an electrode strained by up to 5%. It has doubts on a distorted electrode and spin. ", "HSE06's edges on r²SCAN+rVV10's line-up": 3.68}, {"member": "MoSi₂(110)", "note": "Its cell has 75 Å², with an electrode strained by up to 3%. It has doubts on a distorted electrode.", "HSE06's edges on r²SCAN+rVV10's line-up": 2.88}, {"member": "N-ended HfN(111)", "note": "Its cell has 8 Å², with an electrode strained by up to 3%.", "HSE06's edges on r²SCAN+rVV10's line-up": 1.14}, {"member": "N-ended MoN(0001)", "note": "Its cell has 58 Å², with an electrode strained by up to 4%. It has doubts on a distorted electrode.", "HSE06's edges on r²SCAN+rVV10's line-up": 3.27}, {"member": "N-ended NbN(111)", "note": "Its cell has 8 Å², with an electrode strained by up to 0%. It has doubts on a distorted electrode.", "HSE06's edges on r²SCAN+rVV10's line-up": 4.37}, {"member": "N-ended TiN(111)", "note": "Its cell has 8 Å², with an electrode strained by up to 4%. It has doubts on a distorted electrode and the k-mesh.", "HSE06's edges on r²SCAN+rVV10's line-up": 2.83}, {"member": "N-ended VN(111)", "note": "Its cell has 58 Å², with an electrode strained by up to 6%. It has doubts on a distorted electrode.", "HSE06's edges on r²SCAN+rVV10's line-up": 3.67}, {"member": "N-ended WN(0001)", "note": "Its cell has 58 Å², with an electrode strained by up to 3%. It has doubts on a distorted electrode and spin.", "HSE06's edges on r²SCAN+rVV10's line-up": 4.13}, {"member": "Nb(110)", "note": "Its cell has 67 Å², with an electrode strained by up to 4%.", "HSE06's edges on r²SCAN+rVV10's line-up": 2.28}, {"member": "Nb(111)", "note": "Its cell has 58 Å², with an electrode strained by up to 2%. The film is reconstructed at the face that the polarisation points towards, which can move a barrier by several tenths of an eV. It has doubts on a distorted electrode.", "HSE06's edges on r²SCAN+rVV10's line-up": 2.55}, {"member": "Nb-ended NbN(111)", "note": "Its cell has 8 Å², with an electrode strained by up to 0%. It has doubts on a distorted electrode.", "HSE06's edges on r²SCAN+rVV10's line-up": 2.87}, {"member": "NbN(110)", "note": "Its cell has 83 Å², with an electrode strained by up to 2%.", "HSE06's edges on r²SCAN+rVV10's line-up": 3.13}, {"member": "NbO₂-ended SrNbO₃(001)", "note": "Its cell has 75 Å², with an electrode strained by up to 6%. It has doubts on a distorted electrode and the k-mesh.", "HSE06's edges on r²SCAN+rVV10's line-up": 2.54}, {"member": "Ni(001)", "note": "Its cell has 83 Å², with an electrode strained by up to 6%.", "HSE06's edges on r²SCAN+rVV10's line-up": 3.07}, {"member": "Ni(110)", "note": "Its cell has 67 Å², with an electrode strained by up to 4%.", "HSE06's edges on r²SCAN+rVV10's line-up": 3.49}, {"member": "Ni(111)", "note": "Its cell has 33 Å², with an electrode strained by up to 4%.", "HSE06's edges on r²SCAN+rVV10's line-up": 3.03}, {"member": "Ni-ended NiAl(001)", "note": "Its cell has 58 Å², with an electrode strained by up to 6%.", "HSE06's edges on r²SCAN+rVV10's line-up": 3.5}, {"member": "Ni-ended NiSi₂(001)", "note": "Its cell has 75 Å², with an electrode strained by up to 4%. It has doubts on a distorted electrode.", "HSE06's edges on r²SCAN+rVV10's line-up": 3.01}, {"member": "NiAl(110)", "note": "Its cell has 42 Å², with an electrode strained by up to 6%.", "HSE06's edges on r²SCAN+rVV10's line-up": 2.4}, {"member": "NiO₂-ended LaNiO₃(001)", "note": "Its cell has 42 Å², with an electrode strained by up to 4%. It has doubts on a distorted electrode and spin. ", "HSE06's edges on r²SCAN+rVV10's line-up": 3.38}, {"member": "NiSi₂(110)", "note": "Its cell has 83 Å², with an electrode strained by up to 2%. It has doubts on a distorted electrode.", "HSE06's edges on r²SCAN+rVV10's line-up": 1.94}, {"member": "O-ended IrO₂(100)", "note": "Its cell has 83 Å², with an electrode strained by up to 2%. It has doubts on a distorted electrode. ", "HSE06's edges on r²SCAN+rVV10's line-up": 3.68}, {"member": "O-ended IrO₂(101)", "note": "Its cell has 50 Å², with an electrode strained by up to 4%. It has doubts on a distorted electrode. ", "HSE06's edges on r²SCAN+rVV10's line-up": 3.55}, {"member": "O-ended RuO₂(100)", "note": "Its cell has 83 Å², with an electrode strained by up to 2%. It has doubts on a distorted electrode and spin. ", "HSE06's edges on r²SCAN+rVV10's line-up": 3.86}, {"member": "O-ended RuO₂(101)", "note": "Its cell has 50 Å², with an electrode strained by up to 4%. It has doubts on a distorted electrode. ", "HSE06's edges on r²SCAN+rVV10's line-up": 4.23}, {"member": "Pd(001)", "note": "Its cell has 58 Å², with an electrode strained by up to 3%.", "HSE06's edges on r²SCAN+rVV10's line-up": 3.71}, {"member": "Pd(110)", "note": "Its cell has 42 Å², with an electrode strained by up to 3%.", "HSE06's edges on r²SCAN+rVV10's line-up": 3.9}, {"member": "Pd(111)", "note": "Its cell has 25 Å², with an electrode strained by up to 3%.", "HSE06's edges on r²SCAN+rVV10's line-up": 3.7}, {"member": "Pt(001)", "note": "Its cell has 58 Å², with an electrode strained by up to 3%.", "HSE06's edges on r²SCAN+rVV10's line-up": 3.54}, {"member": "Pt(110)", "note": "Its cell has 42 Å², with an electrode strained by up to 3%. It has doubts on a distorted electrode.", "HSE06's edges on r²SCAN+rVV10's line-up": 3.66}, {"member": "Pt(111)", "note": "Its cell has 25 Å², with an electrode strained by up to 3%. It has doubts on a distorted electrode.", "HSE06's edges on r²SCAN+rVV10's line-up": 3.57}, {"member": "Re(0001)", "note": "Its cell has 25 Å², with an electrode strained by up to 3%.", "HSE06's edges on r²SCAN+rVV10's line-up": 2.68}, {"member": "Rh(001)", "note": "Its cell has 42 Å², with an electrode strained by up to 4%.", "HSE06's edges on r²SCAN+rVV10's line-up": 3.39}, {"member": "Rh(110)", "note": "Its cell has 42 Å², with an electrode strained by up to 2%.", "HSE06's edges on r²SCAN+rVV10's line-up": 3.69}, {"member": "Rh(111)", "note": "Its cell has 25 Å², with an electrode strained by up to 0%.", "HSE06's edges on r²SCAN+rVV10's line-up": 3.49}, {"member": "RhAl(110)", "note": "Its cell has 83 Å², with an electrode strained by up to 6%. It has doubts on the k-mesh.", "HSE06's edges on r²SCAN+rVV10's line-up": 3.21}, {"member": "Ru(0001)", "note": "Its cell has 25 Å², with an electrode strained by up to 1%. It has doubts on the k-mesh.", "HSE06's edges on r²SCAN+rVV10's line-up": 3.13}, {"member": "RuAl(110)", "note": "Its cell has 83 Å², with an electrode strained by up to 6%. It has doubts on a distorted electrode.", "HSE06's edges on r²SCAN+rVV10's line-up": 2.75}, {"member": "RuO₂-ended SrRuO₃(001)", "note": "Its cell has 75 Å², with an electrode strained by up to 3%. It has doubts on a distorted electrode and spin. ", "HSE06's edges on r²SCAN+rVV10's line-up": 3.35}, {"member": "Si-ended CoSi₂(001)", "note": "Its cell has 42 Å², with an electrode strained by up to 3%. It has doubts on a distorted electrode.", "HSE06's edges on r²SCAN+rVV10's line-up": 1.61}, {"member": "Si-ended CoSi₂(111)", "note": "Its cell has 33 Å², with an electrode strained by up to 5%. It has doubts on a distorted electrode.", "HSE06's edges on r²SCAN+rVV10's line-up": 2.06}, {"member": "Si-ended NiSi₂(001)", "note": "Its cell has 75 Å², with an electrode strained by up to 4%. It has doubts on a distorted electrode and the k-mesh.", "HSE06's edges on r²SCAN+rVV10's line-up": 1.64}, {"member": "Si-ended NiSi₂(111)", "note": "Its cell has 33 Å², with an electrode strained by up to 6%. It has doubts on a distorted electrode.", "HSE06's edges on r²SCAN+rVV10's line-up": 1.94}, {"member": "SrO-ended SrIrO₃(001)", "note": "Its cell has 75 Å², with an electrode strained by up to 4%. It has doubts on a distorted electrode and spin. ", "HSE06's edges on r²SCAN+rVV10's line-up": 5.11}, {"member": "SrO-ended SrMoO₃(001)", "note": "Its cell has 75 Å², with an electrode strained by up to 5%. It has doubts on a distorted electrode and spin. ", "HSE06's edges on r²SCAN+rVV10's line-up": 4.2}, {"member": "SrO-ended SrNbO₃(001)", "note": "Its cell has 75 Å², with an electrode strained by up to 6%. It has doubts on a distorted electrode, the k-mesh and spin.", "HSE06's edges on r²SCAN+rVV10's line-up": 3.98}, {"member": "SrO-ended SrRuO₃(001)", "note": "Its cell has 75 Å², with an electrode strained by up to 3%. It has doubts on a distorted electrode and spin. ", "HSE06's edges on r²SCAN+rVV10's line-up": 5.16}, {"member": "SrO-ended SrVO₃(001)", "note": "Its cell has 75 Å², with an electrode strained by up to 3%. It has doubts on a distorted electrode, spin and carriers that may spill into the film in r²SCAN+rVV10. ", "HSE06's edges on r²SCAN+rVV10's line-up": 4.69}, {"member": "Ta(110)", "note": "Its cell has 67 Å², with an electrode strained by up to 4%.", "HSE06's edges on r²SCAN+rVV10's line-up": 2.16}, {"member": "Ta(111)", "note": "Its cell has 58 Å², with an electrode strained by up to 2%. The film is reconstructed at the face that the polarisation points towards, which can move a barrier by several tenths of an eV. It has doubts on a distorted electrode.", "HSE06's edges on r²SCAN+rVV10's line-up": 2.61}, {"member": "Ta-ended TaC(111)", "note": "Its cell has 8 Å², with an electrode strained by up to 2%.", "HSE06's edges on r²SCAN+rVV10's line-up": 2.77}, {"member": "TaC(110)", "note": "Its cell has 83 Å², with an electrode strained by up to 2%. It has doubts on a distorted electrode.", "HSE06's edges on r²SCAN+rVV10's line-up": 2.77}, {"member": "Ti(0001)", "note": "Its cell has 8 Å², with an electrode strained by up to 6%. The film is reconstructed at the face that the polarisation points towards, which can move a barrier by several tenths of an eV. ", "HSE06's edges on r²SCAN+rVV10's line-up": 2.19}, {"member": "Ti-ended TiB₂(0001)", "note": "Its cell has 8 Å², with an electrode strained by up to 3%.", "HSE06's edges on r²SCAN+rVV10's line-up": 0.8}, {"member": "Ti-ended TiC(111)", "note": "Its cell has 8 Å², with an electrode strained by up to 2%. The film is reconstructed at the face that the polarisation points towards, which can move a barrier by several tenths of an eV.", "HSE06's edges on r²SCAN+rVV10's line-up": 2.14}, {"member": "Ti-ended TiN(111)", "note": "Its cell has 8 Å², with an electrode strained by up to 4%. The film is reconstructed at the face that the polarisation points towards, which can move a barrier by several tenths of an eV. It has doubts on spin.", "HSE06's edges on r²SCAN+rVV10's line-up": 2.21}, {"member": "TiC(110)", "note": "Its cell has 83 Å², with an electrode strained by up to 4%. It has doubts on a distorted electrode and spin. ", "HSE06's edges on r²SCAN+rVV10's line-up": 2.74}, {"member": "TiN(110)", "note": "Its cell has 83 Å², with an electrode strained by up to 6%. It has doubts on spin.", "HSE06's edges on r²SCAN+rVV10's line-up": 3.64}, {"member": "V(110)", "note": "Its cell has 67 Å², with an electrode strained by up to 5%.", "HSE06's edges on r²SCAN+rVV10's line-up": 1.86}, {"member": "V(111)", "note": "Its cell has 58 Å², with an electrode strained by up to 3%. It has doubts on a distorted electrode.", "HSE06's edges on r²SCAN+rVV10's line-up": 2.72}, {"member": "V-ended VN(111)", "note": "Its cell has 58 Å², with an electrode strained by up to 6%. It has doubts on a distorted electrode and spin.", "HSE06's edges on r²SCAN+rVV10's line-up": 1.72}, {"member": "VN(001)", "note": "Its cell has 58 Å², with an electrode strained by up to 7%. It has doubts on a distorted electrode and spin.", "HSE06's edges on r²SCAN+rVV10's line-up": 2.09}, {"member": "VN(110)", "note": "Its cell has 42 Å², with an electrode strained by up to 7%. It has doubts on a distorted electrode.", "HSE06's edges on r²SCAN+rVV10's line-up": 3.12}, {"member": "VO₂-ended SrVO₃(001)", "note": "Its cell has 75 Å², with an electrode strained by up to 3%. It has doubts on a distorted electrode and spin.", "HSE06's edges on r²SCAN+rVV10's line-up": 3.54}, {"member": "W(110)", "note": "Its cell has 42 Å², with an electrode strained by up to 2%. It has doubts on the k-mesh.", "HSE06's edges on r²SCAN+rVV10's line-up": 2.2}, {"member": "W(111)", "note": "Its cell has 75 Å², with an electrode strained by up to 4%.", "HSE06's edges on r²SCAN+rVV10's line-up": 2.87}, {"member": "W-ended WN(0001)", "note": "Its cell has 58 Å², with an electrode strained by up to 3%.", "HSE06's edges on r²SCAN+rVV10's line-up": 2.43}, {"member": "WSi₂(110)", "note": "Its cell has 75 Å², with an electrode strained by up to 3%. It has doubts on a distorted electrode.", "HSE06's edges on r²SCAN+rVV10's line-up": 2.78}, {"member": "Zr(0001)", "note": "Its cell has 8 Å², with an electrode strained by up to 4%. It has doubts on a distorted electrode. ", "HSE06's edges on r²SCAN+rVV10's line-up": 2.3}, {"member": "Zr-ended ZrB₂(0001)", "note": "Its cell has 8 Å², with an electrode strained by up to 2%.", "HSE06's edges on r²SCAN+rVV10's line-up": 0.79}]}, {"quantity": "the electron barrier at the top electrode, with the polarisation pointing away from it, in eV", "methods_and_checks": ["Each is a shorted, periodic stack at 0 K, relaxed in r²SCAN+rVV10 in VASP from one domain, with interfaces that the learned potential PET-MAD proposed. The other methods are single points on that structure. The electrodes are strained onto the film, by amounts and in cells that can differ between members. An alloy is one ordered arrangement. A stack with an electrode of pure Fe, Co or Ni has collinear spin, and any other has no spin, even if it's magnetic. A barrier is the distance from the Fermi level to the film's band edge, extrapolated to its outermost cations along the straight line of the electrostatic potential at its middle's atoms, whose slope is the field. In a polar (001) fluorite that line is fitted with a tail from each face, which falls to 31% a plane, so its field is the one that the middle would have without the faces' distortions. These ideal interfaces miss our marks against measured ones, which are rough, oxidised and full of defects. Our 52 barriers with HSE06's edges are a mean of 0.6 eV (28%) off, counting three that we couldn't calculate as wholly wrong, and their changes between electrodes 0.47 eV (94%), with 71% of signs right. In GaN the Fermi level always came out too near the valence band, by up to 1.2 eV. In our own tests, HSE06 in the whole stack differed from its edges alone by a mean of 0.15 eV, and by up to 0.7 (25%). An electrode twice as thick moved two stacks' barriers by up to 0.07 eV (3%), and Quantum ESPRESSO matched VASP's PBEsol barriers to a mean of 0.01 eV (under 1%). Faces of nearly the same energy can have very different barriers, and the search can miss a lower one. Between HfO₂, Hf₀.₅Zr₀.₅O₂ and ZrO₂ on one electrode, beyond the usual shift between those films, 30% of the barriers differed by over 0.25 eV (14% of their mean), and the worst by 2.5 eV, which can reverse the change on switching. So such a difference may come from the face that was found, and not from the film or electrode."], "members": [{"member": "Ag(001)", "note": "Its cell has 58 Å², with an electrode strained by up to 7%. It has doubts on a distorted electrode and the k-mesh.", "r²SCAN+rVV10": 3.99, "PBEsol": 3.42, "LDA": 3.53, "RPBE": 3.51, "TASK": 4.93}, {"member": "Ag(110)", "note": "Its cell has 42 Å², with an electrode strained by up to 7%. It has doubts on a distorted electrode and the k-mesh.", "r²SCAN+rVV10": 3.97, "PBEsol": 3.39, "LDA": 3.49, "RPBE": 3.48, "TASK": 4.91}, {"member": "Ag(111)", "note": "Its cell has 58 Å², with an electrode strained by up to 5%. It has doubts on a distorted electrode.", "r²SCAN+rVV10": 3.84, "PBEsol": 3.28, "LDA": 3.38, "RPBE": 3.37, "TASK": 4.77}, {"member": "Al(001)", "note": "Its cell has 58 Å², with an electrode strained by up to 5%. It has doubts on a distorted electrode.", "r²SCAN+rVV10": 2.27, "PBEsol": 1.83, "LDA": 1.91, "RPBE": 1.93, "TASK": 3.04}, {"member": "Al(110)", "note": "Its cell has 42 Å², with an electrode strained by up to 5%. It has doubts on the k-mesh.", "r²SCAN+rVV10": 2.43, "PBEsol": 1.98, "LDA": 2.05, "RPBE": 2.08, "TASK": 3.17}, {"member": "Al(111)", "note": "Its cell has 58 Å², with an electrode strained by up to 3%. It has doubts on a distorted electrode.", "r²SCAN+rVV10": 2.25, "PBEsol": 1.82, "LDA": 1.9, "RPBE": 1.92, "TASK": 2.99}, {"member": "Al-ended CoAl(001)", "note": "Its cell has 58 Å², with an electrode strained by up to 5%.", "r²SCAN+rVV10": 1.74, "PBEsol": 1.37, "LDA": 1.45, "RPBE": 1.45}, {"member": "Al-ended NiAl(001)", "note": "Its cell has 58 Å², with an electrode strained by up to 6%. It has doubts on the k-mesh.", "r²SCAN+rVV10": 1.86, "PBEsol": 1.45, "LDA": 1.53, "RPBE": 1.54}, {"member": "Au(111)", "note": "Its cell has 8 Å², with an electrode strained by up to 7%. It has doubts on the k-mesh.", "r²SCAN+rVV10": 4.1, "PBEsol": 3.54, "LDA": 3.65, "RPBE": 3.61, "TASK": 5.05}, {"member": "B-ended TiB₂(0001)", "note": "Its cell has 8 Å², with an electrode strained by up to 3%. It has doubts on the k-mesh.", "r²SCAN+rVV10": 2.04, "PBEsol": 1.62, "LDA": 1.74, "RPBE": 1.71, "TASK": 2.78}, {"member": "B-ended ZrB₂(0001)", "note": "Its cell has 8 Å², with an electrode strained by up to 2%. It has doubts on the k-mesh.", "r²SCAN+rVV10": 2.1, "PBEsol": 1.68, "LDA": 1.79, "RPBE": 1.76, "TASK": 2.85}, {"member": "C-ended TaC(111)", "note": "Its cell has 8 Å², with an electrode strained by up to 2%.", "r²SCAN+rVV10": 1.66, "PBEsol": 1.26, "LDA": 1.36, "RPBE": 1.32, "TASK": 2.36}, {"member": "C-ended TiC(111)", "note": "Its cell has 8 Å², with an electrode strained by up to 2%.", "r²SCAN+rVV10": 1.36, "PBEsol": 1.04, "LDA": 1.15, "RPBE": 1.08, "TASK": 2.01}, {"member": "Co(0001)", "note": "Its cell has 58 Å², with an electrode strained by up to 4%. It has doubts on a distorted electrode.", "r²SCAN+rVV10": 2.86, "PBEsol": 2.44, "LDA": 2.56, "RPBE": 2.49}, {"member": "Co-ended CoAl(001)", "note": "Its cell has 58 Å², with an electrode strained by up to 5%. It has doubts on spin.", "r²SCAN+rVV10": 3.12, "PBEsol": 2.63, "LDA": 2.75, "RPBE": 2.7}, {"member": "Co-ended CoSi₂(001)", "note": "Its cell has 42 Å², with an electrode strained by up to 3%. It has doubts on a distorted electrode.", "r²SCAN+rVV10": 3.61, "PBEsol": 3.05, "LDA": 3.16, "RPBE": 3.15}, {"member": "CoAl(110)", "note": "Its cell has 42 Å², with an electrode strained by up to 5%. It has doubts on spin.", "r²SCAN+rVV10": 2.52, "PBEsol": 2.07, "LDA": 2.18, "RPBE": 2.14}, {"member": "CoSi₂(110)", "note": "Its cell has 83 Å², with an electrode strained by up to 3%.", "r²SCAN+rVV10": 1.72, "PBEsol": 1.36, "LDA": 1.46, "RPBE": 1.42}, {"member": "Cr(001)", "note": "Its cell has 58 Å², with an electrode strained by up to 5%. It has doubts on spin.", "r²SCAN+rVV10": 2.35, "PBEsol": 1.92, "LDA": 2.04, "RPBE": 1.99}, {"member": "Cr(110)", "note": "Its cell has 50 Å², with an electrode strained by up to 4%. It has doubts on spin.", "r²SCAN+rVV10": 2.15, "PBEsol": 1.72, "LDA": 1.84, "RPBE": 1.79}, {"member": "Cr(111)", "note": "Its cell has 58 Å², with an electrode strained by up to 3%. The film is reconstructed at the face that the polarisation points towards, which can move a barrier by several tenths of an eV. It has doubts on a distorted electrode.", "r²SCAN+rVV10": 2.22, "PBEsol": 1.78, "LDA": 1.89, "RPBE": 1.85}, {"member": "Cu(001)", "note": "Its cell has 42 Å², with an electrode strained by up to 6%.", "r²SCAN+rVV10": 3.5, "PBEsol": 2.97, "LDA": 3.09, "RPBE": 3.04}, {"member": "Cu(110)", "note": "Its cell has 83 Å², with an electrode strained by up to 5%.", "r²SCAN+rVV10": 3.76, "PBEsol": 3.21, "LDA": 3.33, "RPBE": 3.29}, {"member": "Cu(111)", "note": "Its cell has 75 Å², with an electrode strained by up to 2%.", "r²SCAN+rVV10": 3.19, "PBEsol": 2.69, "LDA": 2.81, "RPBE": 2.75}, {"member": "Hf(0001)", "note": "Its cell has 8 Å², with an electrode strained by up to 3%. ", "r²SCAN+rVV10": 2.39, "PBEsol": 1.94, "LDA": 2.01, "RPBE": 2.04, "TASK": 3.13}, {"member": "Hf-ended HfN(111)", "note": "Its cell has 8 Å², with an electrode strained by up to 3%.", "r²SCAN+rVV10": 0.65, "PBEsol": 0.37, "LDA": 0.45, "RPBE": 0.41, "TASK": 1.27}, {"member": "HfN(110)", "note": "Its cell has 83 Å², with an electrode strained by up to 3%. The film is reconstructed at the face that the polarisation points towards, which can move a barrier by several tenths of an eV. It has doubts on the k-mesh.", "r²SCAN+rVV10": 2.81, "PBEsol": 2.37, "LDA": 2.48, "RPBE": 2.43, "TASK": 3.57}, {"member": "Ir(001)", "note": "Its cell has 58 Å², with an electrode strained by up to 1%.", "r²SCAN+rVV10": 3.12, "PBEsol": 2.62, "LDA": 2.73, "RPBE": 2.69, "TASK": 3.98}, {"member": "Ir(110)", "note": "Its cell has 42 Å², with an electrode strained by up to 1%.", "r²SCAN+rVV10": 3.34, "PBEsol": 2.81, "LDA": 2.91, "RPBE": 2.89, "TASK": 4.22}, {"member": "Ir(111)", "note": "Its cell has 25 Å², with an electrode strained by up to 1%.", "r²SCAN+rVV10": 3.24, "PBEsol": 2.7, "LDA": 2.8, "RPBE": 2.78, "TASK": 4.12}, {"member": "IrAl(110)", "note": "Its cell has 83 Å², with an electrode strained by up to 6%. It has doubts on the k-mesh.", "r²SCAN+rVV10": 3.07, "PBEsol": 2.57, "LDA": 2.68, "RPBE": 2.65, "TASK": 3.92}, {"member": "IrO₂-ended SrIrO₃(001)", "note": "Its cell has 75 Å², with an electrode strained by up to 4%. It has doubts on a distorted electrode and spin. ", "r²SCAN+rVV10": 3.43, "PBEsol": 2.85, "LDA": 2.96, "RPBE": 2.94, "TASK": 4.35}, {"member": "LaO-ended LaNiO₃(001)", "note": "Its cell has 42 Å², with an electrode strained by up to 4%. It has doubts on a distorted electrode and carriers that may spill into the film in r²SCAN+rVV10.", "r²SCAN+rVV10": 4.59, "PBEsol": 4.0, "LDA": 4.11, "RPBE": 4.08}, {"member": "Mo(110)", "note": "Its cell has 42 Å², with an electrode strained by up to 1%. It has doubts on the k-mesh.", "r²SCAN+rVV10": 2.28, "PBEsol": 1.85, "LDA": 1.95, "RPBE": 1.93, "TASK": 3.03}, {"member": "Mo(111)", "note": "Its cell has 75 Å², with an electrode strained by up to 5%. The film is reconstructed at the face that the polarisation points towards, which can move a barrier by several tenths of an eV. It has doubts on a distorted electrode.", "r²SCAN+rVV10": 2.82, "PBEsol": 2.34, "LDA": 2.43, "RPBE": 2.42, "TASK": 3.63}, {"member": "Mo-ended MoN(0001)", "note": "Its cell has 58 Å², with an electrode strained by up to 4%.", "r²SCAN+rVV10": 2.46, "PBEsol": 2.0, "LDA": 2.1, "RPBE": 2.07, "TASK": 3.23}, {"member": "MoO₂-ended SrMoO₃(001)", "note": "Its cell has 75 Å², with an electrode strained by up to 5%. It has doubts on a distorted electrode and spin. ", "r²SCAN+rVV10": 3.59, "PBEsol": 3.05, "LDA": 3.16, "RPBE": 3.15, "TASK": 4.49}, {"member": "MoSi₂(110)", "note": "Its cell has 75 Å², with an electrode strained by up to 3%. It has doubts on a distorted electrode.", "r²SCAN+rVV10": 2.79, "PBEsol": 2.31, "LDA": 2.4, "RPBE": 2.4, "TASK": 3.61}, {"member": "N-ended HfN(111)", "note": "Its cell has 8 Å², with an electrode strained by up to 3%.", "r²SCAN+rVV10": 1.04, "PBEsol": 0.79, "LDA": 0.9, "RPBE": 0.81, "TASK": 1.62}, {"member": "N-ended MoN(0001)", "note": "Its cell has 58 Å², with an electrode strained by up to 4%. It has doubts on a distorted electrode.", "r²SCAN+rVV10": 3.17, "PBEsol": 2.63, "LDA": 2.77, "RPBE": 2.72, "TASK": 4.02}, {"member": "N-ended NbN(111)", "note": "Its cell has 8 Å², with an electrode strained by up to 0%. It has doubts on a distorted electrode.", "r²SCAN+rVV10": 4.28, "PBEsol": 3.64, "LDA": 3.75, "RPBE": 3.74, "TASK": 5.27}, {"member": "N-ended TiN(111)", "note": "Its cell has 8 Å², with an electrode strained by up to 4%. It has doubts on a distorted electrode and the k-mesh.", "r²SCAN+rVV10": 2.73, "PBEsol": 2.38, "LDA": 2.52, "RPBE": 2.4, "TASK": 3.39}, {"member": "N-ended VN(111)", "note": "Its cell has 58 Å², with an electrode strained by up to 6%. It has doubts on a distorted electrode.", "r²SCAN+rVV10": 3.57, "PBEsol": 3.02, "LDA": 3.13, "RPBE": 3.11}, {"member": "N-ended WN(0001)", "note": "Its cell has 58 Å², with an electrode strained by up to 3%. It has doubts on a distorted electrode and spin.", "r²SCAN+rVV10": 4.03, "PBEsol": 3.42, "LDA": 3.53, "RPBE": 3.52, "TASK": 5.02}, {"member": "Nb(110)", "note": "Its cell has 67 Å², with an electrode strained by up to 4%.", "r²SCAN+rVV10": 2.18, "PBEsol": 1.8, "LDA": 1.9, "RPBE": 1.87, "TASK": 2.88}, {"member": "Nb(111)", "note": "Its cell has 58 Å², with an electrode strained by up to 2%. The film is reconstructed at the face that the polarisation points towards, which can move a barrier by several tenths of an eV. It has doubts on a distorted electrode.", "r²SCAN+rVV10": 2.46, "PBEsol": 2.02, "LDA": 2.12, "RPBE": 2.1, "TASK": 3.21}, {"member": "Nb-ended NbN(111)", "note": "Its cell has 8 Å², with an electrode strained by up to 0%. It has doubts on a distorted electrode.", "r²SCAN+rVV10": 2.78, "PBEsol": 2.33, "LDA": 2.43, "RPBE": 2.39, "TASK": 3.52}, {"member": "NbN(110)", "note": "Its cell has 83 Å², with an electrode strained by up to 2%.", "r²SCAN+rVV10": 3.03, "PBEsol": 2.53, "LDA": 2.63, "RPBE": 2.62, "TASK": 3.87}, {"member": "NbO₂-ended SrNbO₃(001)", "note": "Its cell has 75 Å², with an electrode strained by up to 6%. It has doubts on a distorted electrode and the k-mesh.", "r²SCAN+rVV10": 2.44, "PBEsol": 2.07, "LDA": 2.2, "RPBE": 2.14, "TASK": 3.15}, {"member": "Ni(001)", "note": "Its cell has 83 Å², with an electrode strained by up to 6%.", "r²SCAN+rVV10": 2.98, "PBEsol": 2.53, "LDA": 2.65, "RPBE": 2.59}, {"member": "Ni(110)", "note": "Its cell has 67 Å², with an electrode strained by up to 4%.", "r²SCAN+rVV10": 3.39, "PBEsol": 2.85, "LDA": 2.97, "RPBE": 2.94}, {"member": "Ni(111)", "note": "Its cell has 33 Å², with an electrode strained by up to 4%.", "r²SCAN+rVV10": 2.94, "PBEsol": 2.44, "LDA": 2.56, "RPBE": 2.5}, {"member": "Ni-ended NiAl(001)", "note": "Its cell has 58 Å², with an electrode strained by up to 6%.", "r²SCAN+rVV10": 3.4, "PBEsol": 2.88, "LDA": 3.01, "RPBE": 2.96}, {"member": "Ni-ended NiSi₂(001)", "note": "Its cell has 75 Å², with an electrode strained by up to 4%. It has doubts on a distorted electrode.", "r²SCAN+rVV10": 2.92, "PBEsol": 2.44, "LDA": 2.55, "RPBE": 2.52}, {"member": "NiAl(110)", "note": "Its cell has 42 Å², with an electrode strained by up to 6%.", "r²SCAN+rVV10": 2.31, "PBEsol": 1.89, "LDA": 1.98, "RPBE": 1.95}, {"member": "NiO₂-ended LaNiO₃(001)", "note": "Its cell has 42 Å², with an electrode strained by up to 4%. It has doubts on a distorted electrode and spin. ", "r²SCAN+rVV10": 3.28, "PBEsol": 2.81, "LDA": 2.95, "RPBE": 2.86}, {"member": "NiSi₂(110)", "note": "Its cell has 83 Å², with an electrode strained by up to 2%. It has doubts on a distorted electrode.", "r²SCAN+rVV10": 1.85, "PBEsol": 1.46, "LDA": 1.55, "RPBE": 1.54}, {"member": "O-ended IrO₂(100)", "note": "Its cell has 83 Å², with an electrode strained by up to 2%. It has doubts on a distorted electrode. ", "r²SCAN+rVV10": 3.59, "PBEsol": 2.99, "LDA": 3.11, "RPBE": 3.09, "TASK": 4.5}, {"member": "O-ended IrO₂(101)", "note": "Its cell has 50 Å², with an electrode strained by up to 4%. It has doubts on a distorted electrode. ", "r²SCAN+rVV10": 3.45, "PBEsol": 2.84, "LDA": 2.95, "RPBE": 2.94, "TASK": 4.38}, {"member": "O-ended RuO₂(100)", "note": "Its cell has 83 Å², with an electrode strained by up to 2%. It has doubts on a distorted electrode and spin. ", "r²SCAN+rVV10": 3.76, "PBEsol": 3.15, "LDA": 3.25, "RPBE": 3.26, "TASK": 4.72}, {"member": "O-ended RuO₂(101)", "note": "Its cell has 50 Å², with an electrode strained by up to 4%. It has doubts on a distorted electrode. ", "r²SCAN+rVV10": 4.13, "PBEsol": 3.5, "LDA": 3.62, "RPBE": 3.6, "TASK": 5.05}, {"member": "Pd(001)", "note": "Its cell has 58 Å², with an electrode strained by up to 3%.", "r²SCAN+rVV10": 3.62, "PBEsol": 3.1, "LDA": 3.21, "RPBE": 3.17, "TASK": 4.55}, {"member": "Pd(110)", "note": "Its cell has 42 Å², with an electrode strained by up to 3%.", "r²SCAN+rVV10": 3.81, "PBEsol": 3.28, "LDA": 3.39, "RPBE": 3.35, "TASK": 4.76}, {"member": "Pd(111)", "note": "Its cell has 25 Å², with an electrode strained by up to 3%.", "r²SCAN+rVV10": 3.61, "PBEsol": 3.09, "LDA": 3.21, "RPBE": 3.16, "TASK": 4.53}, {"member": "Pt(001)", "note": "Its cell has 58 Å², with an electrode strained by up to 3%.", "r²SCAN+rVV10": 3.45, "PBEsol": 2.94, "LDA": 3.05, "RPBE": 3.0, "TASK": 4.35}, {"member": "Pt(110)", "note": "Its cell has 42 Å², with an electrode strained by up to 3%. It has doubts on a distorted electrode.", "r²SCAN+rVV10": 3.56, "PBEsol": 3.04, "LDA": 3.15, "RPBE": 3.11, "TASK": 4.48}, {"member": "Pt(111)", "note": "Its cell has 25 Å², with an electrode strained by up to 3%. It has doubts on a distorted electrode.", "r²SCAN+rVV10": 3.48, "PBEsol": 2.98, "LDA": 3.09, "RPBE": 3.03, "TASK": 4.39}, {"member": "Re(0001)", "note": "Its cell has 25 Å², with an electrode strained by up to 3%.", "r²SCAN+rVV10": 2.59, "PBEsol": 2.11, "LDA": 2.21, "RPBE": 2.19, "TASK": 3.4}, {"member": "Rh(001)", "note": "Its cell has 42 Å², with an electrode strained by up to 4%.", "r²SCAN+rVV10": 3.3, "PBEsol": 2.79, "LDA": 2.9, "RPBE": 2.87, "TASK": 4.17}, {"member": "Rh(110)", "note": "Its cell has 42 Å², with an electrode strained by up to 2%.", "r²SCAN+rVV10": 3.59, "PBEsol": 3.04, "LDA": 3.14, "RPBE": 3.13, "TASK": 4.49}, {"member": "Rh(111)", "note": "Its cell has 25 Å², with an electrode strained by up to 0%.", "r²SCAN+rVV10": 3.4, "PBEsol": 2.85, "LDA": 2.96, "RPBE": 2.94, "TASK": 4.28}, {"member": "RhAl(110)", "note": "Its cell has 83 Å², with an electrode strained by up to 6%. It has doubts on the k-mesh.", "r²SCAN+rVV10": 3.12, "PBEsol": 2.62, "LDA": 2.72, "RPBE": 2.7, "TASK": 3.94}, {"member": "Ru(0001)", "note": "Its cell has 25 Å², with an electrode strained by up to 1%. It has doubts on the k-mesh.", "r²SCAN+rVV10": 3.04, "PBEsol": 2.52, "LDA": 2.62, "RPBE": 2.61, "TASK": 3.88}, {"member": "RuAl(110)", "note": "Its cell has 83 Å², with an electrode strained by up to 6%. It has doubts on a distorted electrode.", "r²SCAN+rVV10": 2.66, "PBEsol": 2.2, "LDA": 2.3, "RPBE": 2.28, "TASK": 3.42}, {"member": "RuO₂-ended SrRuO₃(001)", "note": "Its cell has 75 Å², with an electrode strained by up to 3%. It has doubts on a distorted electrode and spin. ", "r²SCAN+rVV10": 3.25, "PBEsol": 2.65, "LDA": 2.77, "RPBE": 2.75, "TASK": 4.12}, {"member": "Si-ended CoSi₂(001)", "note": "Its cell has 42 Å², with an electrode strained by up to 3%. It has doubts on a distorted electrode.", "r²SCAN+rVV10": 1.52, "PBEsol": 1.15, "LDA": 1.23, "RPBE": 1.23}, {"member": "Si-ended CoSi₂(111)", "note": "Its cell has 33 Å², with an electrode strained by up to 5%. It has doubts on a distorted electrode.", "r²SCAN+rVV10": 1.96, "PBEsol": 1.53, "LDA": 1.61, "RPBE": 1.62}, {"member": "Si-ended NiSi₂(001)", "note": "Its cell has 75 Å², with an electrode strained by up to 4%. It has doubts on a distorted electrode and the k-mesh.", "r²SCAN+rVV10": 1.54, "PBEsol": 1.18, "LDA": 1.26, "RPBE": 1.25}, {"member": "Si-ended NiSi₂(111)", "note": "Its cell has 33 Å², with an electrode strained by up to 6%. It has doubts on a distorted electrode.", "r²SCAN+rVV10": 1.84, "PBEsol": 1.44, "LDA": 1.54, "RPBE": 1.52}, {"member": "SrO-ended SrIrO₃(001)", "note": "Its cell has 75 Å², with an electrode strained by up to 4%. It has doubts on a distorted electrode and spin. ", "r²SCAN+rVV10": 5.02, "PBEsol": 4.34, "LDA": 4.43, "RPBE": 4.45, "TASK": 6.14}, {"member": "SrO-ended SrMoO₃(001)", "note": "Its cell has 75 Å², with an electrode strained by up to 5%. It has doubts on a distorted electrode and spin. ", "r²SCAN+rVV10": 4.11, "PBEsol": 3.51, "LDA": 3.65, "RPBE": 3.62, "TASK": 5.03}, {"member": "SrO-ended SrNbO₃(001)", "note": "Its cell has 75 Å², with an electrode strained by up to 6%. It has doubts on a distorted electrode, the k-mesh and spin.", "r²SCAN+rVV10": 3.88, "PBEsol": 3.31, "LDA": 3.45, "RPBE": 3.4, "TASK": 4.76}, {"member": "SrO-ended SrRuO₃(001)", "note": "Its cell has 75 Å², with an electrode strained by up to 3%. It has doubts on a distorted electrode and spin. ", "r²SCAN+rVV10": 5.07, "PBEsol": 4.38, "LDA": 4.47, "RPBE": 4.49, "TASK": 6.2}, {"member": "SrO-ended SrVO₃(001)", "note": "Its cell has 75 Å², with an electrode strained by up to 3%. It has doubts on a distorted electrode, spin and carriers that may spill into the film in r²SCAN+rVV10. ", "r²SCAN+rVV10": 4.59, "PBEsol": 3.96, "LDA": 4.1, "RPBE": 4.07}, {"member": "Ta(110)", "note": "Its cell has 67 Å², with an electrode strained by up to 4%.", "r²SCAN+rVV10": 2.07, "PBEsol": 1.71, "LDA": 1.83, "RPBE": 1.76, "TASK": 2.71}, {"member": "Ta(111)", "note": "Its cell has 58 Å², with an electrode strained by up to 2%. The film is reconstructed at the face that the polarisation points towards, which can move a barrier by several tenths of an eV. It has doubts on a distorted electrode.", "r²SCAN+rVV10": 2.52, "PBEsol": 2.09, "LDA": 2.2, "RPBE": 2.16, "TASK": 3.26}, {"member": "Ta-ended TaC(111)", "note": "Its cell has 8 Å², with an electrode strained by up to 2%.", "r²SCAN+rVV10": 2.68, "PBEsol": 2.24, "LDA": 2.34, "RPBE": 2.3, "TASK": 3.41}, {"member": "TaC(110)", "note": "Its cell has 83 Å², with an electrode strained by up to 2%. It has doubts on a distorted electrode.", "r²SCAN+rVV10": 2.68, "PBEsol": 2.23, "LDA": 2.34, "RPBE": 2.3, "TASK": 3.46}, {"member": "Ti(0001)", "note": "Its cell has 8 Å², with an electrode strained by up to 6%. The film is reconstructed at the face that the polarisation points towards, which can move a barrier by several tenths of an eV. ", "r²SCAN+rVV10": 2.1, "PBEsol": 1.7, "LDA": 1.79, "RPBE": 1.78, "TASK": 2.82}, {"member": "Ti-ended TiB₂(0001)", "note": "Its cell has 8 Å², with an electrode strained by up to 3%.", "r²SCAN+rVV10": 0.71, "PBEsol": 0.37, "LDA": 0.49, "RPBE": 0.45, "TASK": 1.36}, {"member": "Ti-ended TiC(111)", "note": "Its cell has 8 Å², with an electrode strained by up to 2%. The film is reconstructed at the face that the polarisation points towards, which can move a barrier by several tenths of an eV.", "r²SCAN+rVV10": 2.05, "PBEsol": 1.72, "LDA": 1.84, "RPBE": 1.77, "TASK": 2.68}, {"member": "Ti-ended TiN(111)", "note": "Its cell has 8 Å², with an electrode strained by up to 4%. The film is reconstructed at the face that the polarisation points towards, which can move a barrier by several tenths of an eV. It has doubts on spin.", "r²SCAN+rVV10": 2.12, "PBEsol": 1.82, "LDA": 1.94, "RPBE": 1.85, "TASK": 2.73}, {"member": "TiC(110)", "note": "Its cell has 83 Å², with an electrode strained by up to 4%. It has doubts on a distorted electrode and spin. ", "r²SCAN+rVV10": 2.64, "PBEsol": 2.22, "LDA": 2.33, "RPBE": 2.3, "TASK": 3.39}, {"member": "TiN(110)", "note": "Its cell has 83 Å², with an electrode strained by up to 6%. It has doubts on spin.", "r²SCAN+rVV10": 3.54, "PBEsol": 3.05, "LDA": 3.16, "RPBE": 3.12, "TASK": 4.39}, {"member": "V(110)", "note": "Its cell has 67 Å², with an electrode strained by up to 5%.", "r²SCAN+rVV10": 1.77, "PBEsol": 1.44, "LDA": 1.55, "RPBE": 1.49}, {"member": "V(111)", "note": "Its cell has 58 Å², with an electrode strained by up to 3%. It has doubts on a distorted electrode.", "r²SCAN+rVV10": 2.63, "PBEsol": 2.21, "LDA": 2.32, "RPBE": 2.28}, {"member": "V-ended VN(111)", "note": "Its cell has 58 Å², with an electrode strained by up to 6%. It has doubts on a distorted electrode and spin.", "r²SCAN+rVV10": 1.62, "PBEsol": 1.29, "LDA": 1.39, "RPBE": 1.33}, {"member": "VN(001)", "note": "Its cell has 58 Å², with an electrode strained by up to 7%. It has doubts on a distorted electrode and spin.", "r²SCAN+rVV10": 2.0, "PBEsol": 1.65, "LDA": 1.78, "RPBE": 1.7}, {"member": "VN(110)", "note": "Its cell has 42 Å², with an electrode strained by up to 7%. It has doubts on a distorted electrode.", "r²SCAN+rVV10": 3.03, "PBEsol": 2.54, "LDA": 2.66, "RPBE": 2.63}, {"member": "VO₂-ended SrVO₃(001)", "note": "Its cell has 75 Å², with an electrode strained by up to 3%. It has doubts on a distorted electrode and spin.", "r²SCAN+rVV10": 3.44, "PBEsol": 2.94, "LDA": 3.08, "RPBE": 3.04}, {"member": "W(110)", "note": "Its cell has 42 Å², with an electrode strained by up to 2%. It has doubts on the k-mesh.", "r²SCAN+rVV10": 2.1, "PBEsol": 1.67, "LDA": 1.77, "RPBE": 1.74, "TASK": 2.85}, {"member": "W(111)", "note": "Its cell has 75 Å², with an electrode strained by up to 4%.", "r²SCAN+rVV10": 2.78, "PBEsol": 2.28, "LDA": 2.38, "RPBE": 2.36, "TASK": 3.6}, {"member": "W-ended WN(0001)", "note": "Its cell has 58 Å², with an electrode strained by up to 3%.", "r²SCAN+rVV10": 2.33, "PBEsol": 1.87, "LDA": 1.96, "RPBE": 1.94, "TASK": 3.11}, {"member": "WSi₂(110)", "note": "Its cell has 75 Å², with an electrode strained by up to 3%. It has doubts on a distorted electrode.", "r²SCAN+rVV10": 2.69, "PBEsol": 2.2, "LDA": 2.3, "RPBE": 2.29, "TASK": 3.5}, {"member": "Zr(0001)", "note": "Its cell has 8 Å², with an electrode strained by up to 4%. It has doubts on a distorted electrode. ", "r²SCAN+rVV10": 2.21, "PBEsol": 1.78, "LDA": 1.86, "RPBE": 1.87, "TASK": 2.94}, {"member": "Zr-ended ZrB₂(0001)", "note": "Its cell has 8 Å², with an electrode strained by up to 2%.", "r²SCAN+rVV10": 0.69, "PBEsol": 0.35, "LDA": 0.44, "RPBE": 0.42, "TASK": 1.35}], "agreement": {"margin": 0.05, "all methods": {"on_each_member's_sign": {"agree": 106, "disagree": 0}, "on_each_pair's_order": {"agree": 5256, "disagree": 17, "too_close_to_tell": 292}}, "PBEsol against r²SCAN+rVV10": {"on_each_member's_sign": {"agree": 106, "disagree": 0}, "on_each_pair's_order": {"agree": 5306, "too_close_to_tell": 258}, "mean_difference": -0.474, "mean_absolute_difference_as_percent_of_the_mean_size": 16.7, "mean_absolute_difference_in_changes_between_members_as_percent_of_their_mean_size": 10.0}, "LDA against r²SCAN+rVV10": {"on_each_member's_sign": {"agree": 106, "disagree": 0}, "on_each_pair's_order": {"agree": 5287, "disagree": 3, "too_close_to_tell": 275}, "mean_difference": -0.367, "mean_absolute_difference_as_percent_of_the_mean_size": 12.9, "mean_absolute_difference_in_changes_between_members_as_percent_of_their_mean_size": 9.7}, "RPBE against r²SCAN+rVV10": {"on_each_member's_sign": {"agree": 106, "disagree": 0}, "on_each_pair's_order": {"agree": 5325, "disagree": 0, "too_close_to_tell": 240}, "mean_difference": -0.397, "mean_absolute_difference_as_percent_of_the_mean_size": 14.0, "mean_absolute_difference_in_changes_between_members_as_percent_of_their_mean_size": 8.7}, "TASK against r²SCAN+rVV10": {"on_each_member's_sign": {"agree": 72, "disagree": 0}, "on_each_pair's_order": {"agree": 2425, "disagree": 0, "too_close_to_tell": 131}, "mean_difference": 0.818, "mean_absolute_difference_as_percent_of_the_mean_size": 28.1, "mean_absolute_difference_in_changes_between_members_as_percent_of_their_mean_size": 12.7}}}, {"quantity": "the upward polarisation in the film's middle, as a share of the bulk's at the same strain, after relaxing from the upward state", "methods_and_checks": ["Each is a shorted, periodic stack at 0 K, relaxed in r²SCAN+rVV10 in VASP from one domain, with interfaces that the learned potential PET-MAD proposed. The other methods are single points on that structure. The electrodes are strained onto the film, by amounts and in cells that can differ between members. An alloy is one ordered arrangement. A stack with an electrode of pure Fe, Co or Ni has collinear spin, and any other has no spin, even if it's magnetic. The barriers' changes on switching also miss our mark. Eight are a mean of 0.7 eV (130%) from measured ones, which is worse than guessing no change. SrRuO₃'s screening length on BaTiO₃ is 2.1 and 3.4 times two measured ones. An electrode twice as thick moved two stacks' changes by 0.05 eV (14 and 10%). Faces of nearly the same energy can have very different barriers, and the search can miss a lower one. Between HfO₂, Hf₀.₅Zr₀.₅O₂ and ZrO₂ on one electrode, beyond the usual shift between those films, 30% of the barriers differed by over 0.25 eV (14% of their mean), and the worst by 2.5 eV, which can reverse the change on switching. So such a difference may come from the face that was found, and not from the film or electrode."], "members": [{"member": "Ag(001)", "note": "Its cell has 58 Å², with an electrode strained by up to 7%. It has doubts on a distorted electrode and the k-mesh.", "r²SCAN+rVV10": 0.97}, {"member": "Ag(110)", "note": "Its cell has 42 Å², with an electrode strained by up to 7%. It has doubts on a distorted electrode and the k-mesh.", "r²SCAN+rVV10": 0.97}, {"member": "Ag(111)", "note": "Its cell has 58 Å², with an electrode strained by up to 5%. It has doubts on a distorted electrode.", "r²SCAN+rVV10": 0.97}, {"member": "Al(001)", "note": "Its cell has 58 Å², with an electrode strained by up to 5%. It has doubts on a distorted electrode."}, {"member": "Al(110)", "note": "Its cell has 42 Å², with an electrode strained by up to 5%. It has doubts on the k-mesh."}, {"member": "Al(111)", "note": "Its cell has 58 Å², with an electrode strained by up to 3%. It has doubts on a distorted electrode."}, {"member": "Al-ended CoAl(001)", "note": "Its cell has 58 Å², with an electrode strained by up to 5%.", "r²SCAN+rVV10": 1.02}, {"member": "Al-ended NiAl(001)", "note": "Its cell has 58 Å², with an electrode strained by up to 6%. It has doubts on the k-mesh.", "r²SCAN+rVV10": 1.02}, {"member": "Au(111)", "note": "Its cell has 8 Å², with an electrode strained by up to 7%. It has doubts on the k-mesh.", "r²SCAN+rVV10": 0.98}, {"member": "B-ended TiB₂(0001)", "note": "Its cell has 8 Å², with an electrode strained by up to 3%. It has doubts on the k-mesh.", "r²SCAN+rVV10": 1.02}, {"member": "B-ended ZrB₂(0001)", "note": "Its cell has 8 Å², with an electrode strained by up to 2%. It has doubts on the k-mesh.", "r²SCAN+rVV10": 1.02}, {"member": "C-ended TaC(111)", "note": "Its cell has 8 Å², with an electrode strained by up to 2%.", "r²SCAN+rVV10": 1.03}, {"member": "C-ended TiC(111)", "note": "Its cell has 8 Å², with an electrode strained by up to 2%.", "r²SCAN+rVV10": 1.05}, {"member": "Co(0001)", "note": "Its cell has 58 Å², with an electrode strained by up to 4%. It has doubts on a distorted electrode."}, {"member": "Co-ended CoAl(001)", "note": "Its cell has 58 Å², with an electrode strained by up to 5%. It has doubts on spin.", "r²SCAN+rVV10": 0.99}, {"member": "Co-ended CoSi₂(001)", "note": "Its cell has 42 Å², with an electrode strained by up to 3%. It has doubts on a distorted electrode.", "r²SCAN+rVV10": 0.97}, {"member": "CoAl(110)", "note": "Its cell has 42 Å², with an electrode strained by up to 5%. It has doubts on spin.", "r²SCAN+rVV10": 1.01}, {"member": "CoSi₂(110)", "note": "Its cell has 83 Å², with an electrode strained by up to 3%.", "r²SCAN+rVV10": 1.02}, {"member": "Cr(001)", "note": "Its cell has 58 Å², with an electrode strained by up to 5%. It has doubts on spin."}, {"member": "Cr(110)", "note": "Its cell has 50 Å², with an electrode strained by up to 4%. It has doubts on spin.", "r²SCAN+rVV10": 1.02}, {"member": "Cr(111)", "note": "Its cell has 58 Å², with an electrode strained by up to 3%. The film is reconstructed at the face that the polarisation points towards, which can move a barrier by several tenths of an eV. It has doubts on a distorted electrode.", "r²SCAN+rVV10": 1.01}, {"member": "Cu(001)", "note": "Its cell has 42 Å², with an electrode strained by up to 6%.", "r²SCAN+rVV10": 0.98}, {"member": "Cu(110)", "note": "Its cell has 83 Å², with an electrode strained by up to 5%.", "r²SCAN+rVV10": 0.98}, {"member": "Cu(111)", "note": "Its cell has 75 Å², with an electrode strained by up to 2%.", "r²SCAN+rVV10": 0.99}, {"member": "Hf(0001)", "note": "Its cell has 8 Å², with an electrode strained by up to 3%. ", "r²SCAN+rVV10": 1.01}, {"member": "Hf-ended HfN(111)", "note": "Its cell has 8 Å², with an electrode strained by up to 3%.", "r²SCAN+rVV10": 1.03}, {"member": "HfN(110)", "note": "Its cell has 83 Å², with an electrode strained by up to 3%. The film is reconstructed at the face that the polarisation points towards, which can move a barrier by several tenths of an eV. It has doubts on the k-mesh.", "r²SCAN+rVV10": 0.97}, {"member": "Ir(001)", "note": "Its cell has 58 Å², with an electrode strained by up to 1%.", "r²SCAN+rVV10": 1.01}, {"member": "Ir(110)", "note": "Its cell has 42 Å², with an electrode strained by up to 1%.", "r²SCAN+rVV10": 0.99}, {"member": "Ir(111)", "note": "Its cell has 25 Å², with an electrode strained by up to 1%."}, {"member": "IrAl(110)", "note": "Its cell has 83 Å², with an electrode strained by up to 6%. It has doubts on the k-mesh."}, {"member": "IrO₂-ended SrIrO₃(001)", "note": "Its cell has 75 Å², with an electrode strained by up to 4%. It has doubts on a distorted electrode and spin. ", "r²SCAN+rVV10": 0.99}, {"member": "LaO-ended LaNiO₃(001)", "note": "Its cell has 42 Å², with an electrode strained by up to 4%. It has doubts on a distorted electrode and carriers that may spill into the film in r²SCAN+rVV10.", "r²SCAN+rVV10": 0.89}, {"member": "Mo(110)", "note": "Its cell has 42 Å², with an electrode strained by up to 1%. It has doubts on the k-mesh.", "r²SCAN+rVV10": 1.01}, {"member": "Mo(111)", "note": "Its cell has 75 Å², with an electrode strained by up to 5%. The film is reconstructed at the face that the polarisation points towards, which can move a barrier by several tenths of an eV. It has doubts on a distorted electrode."}, {"member": "Mo-ended MoN(0001)", "note": "Its cell has 58 Å², with an electrode strained by up to 4%.", "r²SCAN+rVV10": 1.01}, {"member": "MoO₂-ended SrMoO₃(001)", "note": "Its cell has 75 Å², with an electrode strained by up to 5%. It has doubts on a distorted electrode and spin. ", "r²SCAN+rVV10": 0.97}, {"member": "MoSi₂(110)", "note": "Its cell has 75 Å², with an electrode strained by up to 3%. It has doubts on a distorted electrode."}, {"member": "N-ended HfN(111)", "note": "Its cell has 8 Å², with an electrode strained by up to 3%.", "r²SCAN+rVV10": 1.03}, {"member": "N-ended MoN(0001)", "note": "Its cell has 58 Å², with an electrode strained by up to 4%. It has doubts on a distorted electrode.", "r²SCAN+rVV10": 1.02}, {"member": "N-ended NbN(111)", "note": "Its cell has 8 Å², with an electrode strained by up to 0%. It has doubts on a distorted electrode.", "r²SCAN+rVV10": 0.98}, {"member": "N-ended TiN(111)", "note": "Its cell has 8 Å², with an electrode strained by up to 4%. It has doubts on a distorted electrode and the k-mesh.", "r²SCAN+rVV10": 1.01}, {"member": "N-ended VN(111)", "note": "Its cell has 58 Å², with an electrode strained by up to 6%. It has doubts on a distorted electrode.", "r²SCAN+rVV10": 1.01}, {"member": "N-ended WN(0001)", "note": "Its cell has 58 Å², with an electrode strained by up to 3%. It has doubts on a distorted electrode and spin."}, {"member": "Nb(110)", "note": "Its cell has 67 Å², with an electrode strained by up to 4%.", "r²SCAN+rVV10": 1.01}, {"member": "Nb(111)", "note": "Its cell has 58 Å², with an electrode strained by up to 2%. The film is reconstructed at the face that the polarisation points towards, which can move a barrier by several tenths of an eV. It has doubts on a distorted electrode."}, {"member": "Nb-ended NbN(111)", "note": "Its cell has 8 Å², with an electrode strained by up to 0%. It has doubts on a distorted electrode.", "r²SCAN+rVV10": 0.99}, {"member": "NbN(110)", "note": "Its cell has 83 Å², with an electrode strained by up to 2%.", "r²SCAN+rVV10": 0.98}, {"member": "NbO₂-ended SrNbO₃(001)", "note": "Its cell has 75 Å², with an electrode strained by up to 6%. It has doubts on a distorted electrode and the k-mesh.", "r²SCAN+rVV10": 0.99}, {"member": "Ni(001)", "note": "Its cell has 83 Å², with an electrode strained by up to 6%."}, {"member": "Ni(110)", "note": "Its cell has 67 Å², with an electrode strained by up to 4%.", "r²SCAN+rVV10": 0.99}, {"member": "Ni(111)", "note": "Its cell has 33 Å², with an electrode strained by up to 4%."}, {"member": "Ni-ended NiAl(001)", "note": "Its cell has 58 Å², with an electrode strained by up to 6%.", "r²SCAN+rVV10": 0.99}, {"member": "Ni-ended NiSi₂(001)", "note": "Its cell has 75 Å², with an electrode strained by up to 4%. It has doubts on a distorted electrode.", "r²SCAN+rVV10": 0.98}, {"member": "NiAl(110)", "note": "Its cell has 42 Å², with an electrode strained by up to 6%.", "r²SCAN+rVV10": 1.01}, {"member": "NiO₂-ended LaNiO₃(001)", "note": "Its cell has 42 Å², with an electrode strained by up to 4%. It has doubts on a distorted electrode and spin. "}, {"member": "NiSi₂(110)", "note": "Its cell has 83 Å², with an electrode strained by up to 2%. It has doubts on a distorted electrode.", "r²SCAN+rVV10": 1.01}, {"member": "O-ended IrO₂(100)", "note": "Its cell has 83 Å², with an electrode strained by up to 2%. It has doubts on a distorted electrode. ", "r²SCAN+rVV10": 0.99}, {"member": "O-ended IrO₂(101)", "note": "Its cell has 50 Å², with an electrode strained by up to 4%. It has doubts on a distorted electrode. ", "r²SCAN+rVV10": 0.99}, {"member": "O-ended RuO₂(100)", "note": "Its cell has 83 Å², with an electrode strained by up to 2%. It has doubts on a distorted electrode and spin. ", "r²SCAN+rVV10": 0.97}, {"member": "O-ended RuO₂(101)", "note": "Its cell has 50 Å², with an electrode strained by up to 4%. It has doubts on a distorted electrode. ", "r²SCAN+rVV10": 0.97}, {"member": "Pd(001)", "note": "Its cell has 58 Å², with an electrode strained by up to 3%.", "r²SCAN+rVV10": 0.99}, {"member": "Pd(110)", "note": "Its cell has 42 Å², with an electrode strained by up to 3%.", "r²SCAN+rVV10": 0.98}, {"member": "Pd(111)", "note": "Its cell has 25 Å², with an electrode strained by up to 3%.", "r²SCAN+rVV10": 0.99}, {"member": "Pt(001)", "note": "Its cell has 58 Å², with an electrode strained by up to 3%."}, {"member": "Pt(110)", "note": "Its cell has 42 Å², with an electrode strained by up to 3%. It has doubts on a distorted electrode."}, {"member": "Pt(111)", "note": "Its cell has 25 Å², with an electrode strained by up to 3%. It has doubts on a distorted electrode."}, {"member": "Re(0001)", "note": "Its cell has 25 Å², with an electrode strained by up to 3%."}, {"member": "Rh(001)", "note": "Its cell has 42 Å², with an electrode strained by up to 4%."}, {"member": "Rh(110)", "note": "Its cell has 42 Å², with an electrode strained by up to 2%.", "r²SCAN+rVV10": 0.98}, {"member": "Rh(111)", "note": "Its cell has 25 Å², with an electrode strained by up to 0%."}, {"member": "RhAl(110)", "note": "Its cell has 83 Å², with an electrode strained by up to 6%. It has doubts on the k-mesh."}, {"member": "Ru(0001)", "note": "Its cell has 25 Å², with an electrode strained by up to 1%. It has doubts on the k-mesh."}, {"member": "RuAl(110)", "note": "Its cell has 83 Å², with an electrode strained by up to 6%. It has doubts on a distorted electrode.", "r²SCAN+rVV10": 1.01}, {"member": "RuO₂-ended SrRuO₃(001)", "note": "Its cell has 75 Å², with an electrode strained by up to 3%. It has doubts on a distorted electrode and spin. ", "r²SCAN+rVV10": 0.98}, {"member": "Si-ended CoSi₂(001)", "note": "Its cell has 42 Å², with an electrode strained by up to 3%. It has doubts on a distorted electrode.", "r²SCAN+rVV10": 1.02}, {"member": "Si-ended CoSi₂(111)", "note": "Its cell has 33 Å², with an electrode strained by up to 5%. It has doubts on a distorted electrode.", "r²SCAN+rVV10": 1.01}, {"member": "Si-ended NiSi₂(001)", "note": "Its cell has 75 Å², with an electrode strained by up to 4%. It has doubts on a distorted electrode and the k-mesh.", "r²SCAN+rVV10": 1.01}, {"member": "Si-ended NiSi₂(111)", "note": "Its cell has 33 Å², with an electrode strained by up to 6%. It has doubts on a distorted electrode.", "r²SCAN+rVV10": 1.02}, {"member": "SrO-ended SrIrO₃(001)", "note": "Its cell has 75 Å², with an electrode strained by up to 4%. It has doubts on a distorted electrode and spin. ", "r²SCAN+rVV10": 0.93}, {"member": "SrO-ended SrMoO₃(001)", "note": "Its cell has 75 Å², with an electrode strained by up to 5%. It has doubts on a distorted electrode and spin. "}, {"member": "SrO-ended SrNbO₃(001)", "note": "Its cell has 75 Å², with an electrode strained by up to 6%. It has doubts on a distorted electrode, the k-mesh and spin.", "r²SCAN+rVV10": 0.92}, {"member": "SrO-ended SrRuO₃(001)", "note": "Its cell has 75 Å², with an electrode strained by up to 3%. It has doubts on a distorted electrode and spin. ", "r²SCAN+rVV10": 0.86}, {"member": "SrO-ended SrVO₃(001)", "note": "Its cell has 75 Å², with an electrode strained by up to 3%. It has doubts on a distorted electrode, spin and carriers that may spill into the film in r²SCAN+rVV10. "}, {"member": "Ta(110)", "note": "Its cell has 67 Å², with an electrode strained by up to 4%.", "r²SCAN+rVV10": 1.01}, {"member": "Ta(111)", "note": "Its cell has 58 Å², with an electrode strained by up to 2%. The film is reconstructed at the face that the polarisation points towards, which can move a barrier by several tenths of an eV. It has doubts on a distorted electrode."}, {"member": "Ta-ended TaC(111)", "note": "Its cell has 8 Å², with an electrode strained by up to 2%.", "r²SCAN+rVV10": 0.98}, {"member": "TaC(110)", "note": "Its cell has 83 Å², with an electrode strained by up to 2%. It has doubts on a distorted electrode."}, {"member": "Ti(0001)", "note": "Its cell has 8 Å², with an electrode strained by up to 6%. The film is reconstructed at the face that the polarisation points towards, which can move a barrier by several tenths of an eV. ", "r²SCAN+rVV10": 1.02}, {"member": "Ti-ended TiB₂(0001)", "note": "Its cell has 8 Å², with an electrode strained by up to 3%.", "r²SCAN+rVV10": 1.04}, {"member": "Ti-ended TiC(111)", "note": "Its cell has 8 Å², with an electrode strained by up to 2%. The film is reconstructed at the face that the polarisation points towards, which can move a barrier by several tenths of an eV.", "r²SCAN+rVV10": 1.01}, {"member": "Ti-ended TiN(111)", "note": "Its cell has 8 Å², with an electrode strained by up to 4%. The film is reconstructed at the face that the polarisation points towards, which can move a barrier by several tenths of an eV. It has doubts on spin.", "r²SCAN+rVV10": 1.01}, {"member": "TiC(110)", "note": "Its cell has 83 Å², with an electrode strained by up to 4%. It has doubts on a distorted electrode and spin. ", "r²SCAN+rVV10": 0.99}, {"member": "TiN(110)", "note": "Its cell has 83 Å², with an electrode strained by up to 6%. It has doubts on spin.", "r²SCAN+rVV10": 0.97}, {"member": "V(110)", "note": "Its cell has 67 Å², with an electrode strained by up to 5%.", "r²SCAN+rVV10": 1.02}, {"member": "V(111)", "note": "Its cell has 58 Å², with an electrode strained by up to 3%. It has doubts on a distorted electrode."}, {"member": "V-ended VN(111)", "note": "Its cell has 58 Å², with an electrode strained by up to 6%. It has doubts on a distorted electrode and spin.", "r²SCAN+rVV10": 1.02}, {"member": "VN(001)", "note": "Its cell has 58 Å², with an electrode strained by up to 7%. It has doubts on a distorted electrode and spin."}, {"member": "VN(110)", "note": "Its cell has 42 Å², with an electrode strained by up to 7%. It has doubts on a distorted electrode.", "r²SCAN+rVV10": 0.99}, {"member": "VO₂-ended SrVO₃(001)", "note": "Its cell has 75 Å², with an electrode strained by up to 3%. It has doubts on a distorted electrode and spin.", "r²SCAN+rVV10": 0.96}, {"member": "W(110)", "note": "Its cell has 42 Å², with an electrode strained by up to 2%. It has doubts on the k-mesh.", "r²SCAN+rVV10": 1.02}, {"member": "W(111)", "note": "Its cell has 75 Å², with an electrode strained by up to 4%.", "r²SCAN+rVV10": 0.99}, {"member": "W-ended WN(0001)", "note": "Its cell has 58 Å², with an electrode strained by up to 3%.", "r²SCAN+rVV10": 1.01}, {"member": "WSi₂(110)", "note": "Its cell has 75 Å², with an electrode strained by up to 3%. It has doubts on a distorted electrode.", "r²SCAN+rVV10": 1.01}, {"member": "Zr(0001)", "note": "Its cell has 8 Å², with an electrode strained by up to 4%. It has doubts on a distorted electrode. ", "r²SCAN+rVV10": 1.01}, {"member": "Zr-ended ZrB₂(0001)", "note": "Its cell has 8 Å², with an electrode strained by up to 2%.", "r²SCAN+rVV10": 1.04}]}, {"quantity": "the top electrode's electron barrier with the polarisation pointing away from it, less that with it pointing towards it, in eV", "methods_and_checks": ["Each is a shorted, periodic stack at 0 K, relaxed in r²SCAN+rVV10 in VASP from one domain, with interfaces that the learned potential PET-MAD proposed. The other methods are single points on that structure. The electrodes are strained onto the film, by amounts and in cells that can differ between members. An alloy is one ordered arrangement. A stack with an electrode of pure Fe, Co or Ni has collinear spin, and any other has no spin, even if it's magnetic. A barrier is the distance from the Fermi level to the film's band edge, extrapolated to its outermost cations along the straight line of the electrostatic potential at its middle's atoms, whose slope is the field. In a polar (001) fluorite that line is fitted with a tail from each face, which falls to 31% a plane, so its field is the one that the middle would have without the faces' distortions. A cubic electrode on a perovskite starts from one registry in both polarities, and otherwise each polarity has its own lowest interfaces. A change in their bonding can outweigh the imperfect screening, and reverse the sign. The barriers' changes on switching also miss our mark. Eight are a mean of 0.7 eV (130%) from measured ones, which is worse than guessing no change. SrRuO₃'s screening length on BaTiO₃ is 2.1 and 3.4 times two measured ones. An electrode twice as thick moved two stacks' changes by 0.05 eV (14 and 10%). Faces of nearly the same energy can have very different barriers, and the search can miss a lower one. Between HfO₂, Hf₀.₅Zr₀.₅O₂ and ZrO₂ on one electrode, beyond the usual shift between those films, 30% of the barriers differed by over 0.25 eV (14% of their mean), and the worst by 2.5 eV, which can reverse the change on switching. So such a difference may come from the face that was found, and not from the film or electrode."]}, {"quantity": "the top electrode's effective screening length, in Å", "methods_and_checks": ["Each is a shorted, periodic stack at 0 K, relaxed in r²SCAN+rVV10 in VASP from one domain, with interfaces that the learned potential PET-MAD proposed. The other methods are single points on that structure. The electrodes are strained onto the film, by amounts and in cells that can differ between members. An alloy is one ordered arrangement. A stack with an electrode of pure Fe, Co or Ni has collinear spin, and any other has no spin, even if it's magnetic. A barrier is the distance from the Fermi level to the film's band edge, extrapolated to its outermost cations along the straight line of the electrostatic potential at its middle's atoms, whose slope is the field. In a polar (001) fluorite that line is fitted with a tail from each face, which falls to 31% a plane, so its field is the one that the middle would have without the faces' distortions. The effective screening length is ε₀ times the barrier's change on switching, over the displacement field's. A cubic electrode on a perovskite starts from one registry in both polarities, and otherwise each polarity has its own lowest interfaces. A change in their bonding can outweigh the imperfect screening, and reverse the sign. The barriers' changes on switching also miss our mark. Eight are a mean of 0.7 eV (130%) from measured ones, which is worse than guessing no change. SrRuO₃'s screening length on BaTiO₃ is 2.1 and 3.4 times two measured ones. An electrode twice as thick moved two stacks' changes by 0.05 eV (14 and 10%). Faces of nearly the same energy can have very different barriers, and the search can miss a lower one. Between HfO₂, Hf₀.₅Zr₀.₅O₂ and ZrO₂ on one electrode, beyond the usual shift between those films, 30% of the barriers differed by over 0.25 eV (14% of their mean), and the worst by 2.5 eV, which can reverse the change on switching. So such a difference may come from the face that was found, and not from the film or electrode."]}, {"quantity": "the field along the polarisation, in MV/cm", "methods_and_checks": ["Each is a shorted, periodic stack at 0 K, relaxed in r²SCAN+rVV10 in VASP from one domain, with interfaces that the learned potential PET-MAD proposed. The other methods are single points on that structure. The electrodes are strained onto the film, by amounts and in cells that can differ between members. An alloy is one ordered arrangement. A stack with an electrode of pure Fe, Co or Ni has collinear spin, and any other has no spin, even if it's magnetic. A barrier is the distance from the Fermi level to the film's band edge, extrapolated to its outermost cations along the straight line of the electrostatic potential at its middle's atoms, whose slope is the field. In a polar (001) fluorite that line is fitted with a tail from each face, which falls to 31% a plane, so its field is the one that the middle would have without the faces' distortions. A cubic electrode on a perovskite starts from one registry in both polarities, and otherwise each polarity has its own lowest interfaces. A change in their bonding can outweigh the imperfect screening, and reverse the sign. The barriers' changes on switching also miss our mark. Eight are a mean of 0.7 eV (130%) from measured ones, which is worse than guessing no change. SrRuO₃'s screening length on BaTiO₃ is 2.1 and 3.4 times two measured ones. An electrode twice as thick moved two stacks' changes by 0.05 eV (14 and 10%). Faces of nearly the same energy can have very different barriers, and the search can miss a lower one. Between HfO₂, Hf₀.₅Zr₀.₅O₂ and ZrO₂ on one electrode, beyond the usual shift between those films, 30% of the barriers differed by over 0.25 eV (14% of their mean), and the worst by 2.5 eV, which can reverse the change on switching. So such a difference may come from the face that was found, and not from the film or electrode."]}, {"quantity": "the electron barrier with the polarisation pointing away from the electrode, where HSE06 was also run in the whole stack, in eV", "methods_and_checks": ["Each is a shorted, periodic stack at 0 K, relaxed in r²SCAN+rVV10 in VASP from one domain, with interfaces that the learned potential PET-MAD proposed. The other methods are single points on that structure. The electrodes are strained onto the film, by amounts and in cells that can differ between members. An alloy is one ordered arrangement. A stack with an electrode of pure Fe, Co or Ni has collinear spin, and any other has no spin, even if it's magnetic. A barrier is the distance from the Fermi level to the film's band edge, extrapolated to its outermost cations along the straight line of the electrostatic potential at its middle's atoms, whose slope is the field. In a polar (001) fluorite that line is fitted with a tail from each face, which falls to 31% a plane, so its field is the one that the middle would have without the faces' distortions. The values with HSE06's edges are r²SCAN+rVV10's, moved by HSE06's shift of the edge in the film's bulk, so for one bulk their changes are r²SCAN+rVV10's own. These ideal interfaces miss our marks against measured ones, which are rough, oxidised and full of defects. Our 52 barriers with HSE06's edges are a mean of 0.6 eV (28%) off, counting three that we couldn't calculate as wholly wrong, and their changes between electrodes 0.47 eV (94%), with 71% of signs right. In GaN the Fermi level always came out too near the valence band, by up to 1.2 eV. In our own tests, HSE06 in the whole stack differed from its edges alone by a mean of 0.15 eV, and by up to 0.7 (25%). An electrode twice as thick moved two stacks' barriers by up to 0.07 eV (3%), and Quantum ESPRESSO matched VASP's PBEsol barriers to a mean of 0.01 eV (under 1%). Faces of nearly the same energy can have very different barriers, and the search can miss a lower one. Between HfO₂, Hf₀.₅Zr₀.₅O₂ and ZrO₂ on one electrode, beyond the usual shift between those films, 30% of the barriers differed by over 0.25 eV (14% of their mean), and the worst by 2.5 eV, which can reverse the change on switching. So such a difference may come from the face that was found, and not from the film or electrode."], "members": [{"member": "Au(111)", "note": "Its cell has 8 Å², with an electrode strained by up to 7%. It has doubts on the k-mesh.", "HSE06's edges on r²SCAN+rVV10's line-up": 4.19, "HSE06 in the whole stack": 4.61}, {"member": "B-ended TiB₂(0001)", "note": "Its cell has 8 Å², with an electrode strained by up to 3%. It has doubts on the k-mesh.", "HSE06's edges on r²SCAN+rVV10's line-up": 2.14, "HSE06 in the whole stack": 2.3}, {"member": "B-ended ZrB₂(0001)", "note": "Its cell has 8 Å², with an electrode strained by up to 2%. It has doubts on the k-mesh.", "HSE06's edges on r²SCAN+rVV10's line-up": 2.19, "HSE06 in the whole stack": 2.38}, {"member": "C-ended TaC(111)", "note": "Its cell has 8 Å², with an electrode strained by up to 2%.", "HSE06's edges on r²SCAN+rVV10's line-up": 1.75, "HSE06 in the whole stack": 2.0}, {"member": "C-ended TiC(111)", "note": "Its cell has 8 Å², with an electrode strained by up to 2%.", "HSE06's edges on r²SCAN+rVV10's line-up": 1.45, "HSE06 in the whole stack": 1.63}, {"member": "Hf(0001)", "note": "Its cell has 8 Å², with an electrode strained by up to 3%. ", "HSE06's edges on r²SCAN+rVV10's line-up": 2.48, "HSE06 in the whole stack": 2.69}, {"member": "Hf-ended HfN(111)", "note": "Its cell has 8 Å², with an electrode strained by up to 3%.", "HSE06's edges on r²SCAN+rVV10's line-up": 0.75, "HSE06 in the whole stack": 0.8}, {"member": "Ir(111)", "note": "Its cell has 25 Å², with an electrode strained by up to 1%.", "HSE06's edges on r²SCAN+rVV10's line-up": 3.33, "HSE06 in the whole stack": 3.65}, {"member": "N-ended HfN(111)", "note": "Its cell has 8 Å², with an electrode strained by up to 3%.", "HSE06's edges on r²SCAN+rVV10's line-up": 1.14, "HSE06 in the whole stack": 1.11}, {"member": "N-ended NbN(111)", "note": "Its cell has 8 Å², with an electrode strained by up to 0%. It has doubts on a distorted electrode and the k-mesh.", "HSE06's edges on r²SCAN+rVV10's line-up": 4.37, "HSE06 in the whole stack": 4.66}, {"member": "N-ended TiN(111)", "note": "Its cell has 8 Å², with an electrode strained by up to 4%. It has doubts on a distorted electrode and the k-mesh.", "HSE06's edges on r²SCAN+rVV10's line-up": 2.83, "HSE06 in the whole stack": 2.75}, {"member": "Nb-ended NbN(111)", "note": "Its cell has 8 Å², with an electrode strained by up to 0%. It has doubts on a distorted electrode.", "HSE06's edges on r²SCAN+rVV10's line-up": 2.87, "HSE06 in the whole stack": 3.0}, {"member": "Pd(111)", "note": "Its cell has 25 Å², with an electrode strained by up to 3%.", "HSE06's edges on r²SCAN+rVV10's line-up": 3.7, "HSE06 in the whole stack": 3.94}, {"member": "Pt(111)", "note": "Its cell has 25 Å², with an electrode strained by up to 3%. It has doubts on a distorted electrode.", "HSE06's edges on r²SCAN+rVV10's line-up": 3.57, "HSE06 in the whole stack": 3.88}, {"member": "Re(0001)", "note": "Its cell has 25 Å², with an electrode strained by up to 3%.", "HSE06's edges on r²SCAN+rVV10's line-up": 2.68, "HSE06 in the whole stack": 2.92}, {"member": "Rh(111)", "note": "Its cell has 25 Å², with an electrode strained by up to 0%.", "HSE06's edges on r²SCAN+rVV10's line-up": 3.49, "HSE06 in the whole stack": 3.92}, {"member": "Ru(0001)", "note": "Its cell has 25 Å², with an electrode strained by up to 1%. It has doubts on the k-mesh.", "HSE06's edges on r²SCAN+rVV10's line-up": 3.13, "HSE06 in the whole stack": 3.42}, {"member": "Ta-ended TaC(111)", "note": "Its cell has 8 Å², with an electrode strained by up to 2%. It has doubts on the k-mesh.", "HSE06's edges on r²SCAN+rVV10's line-up": 2.77, "HSE06 in the whole stack": 3.05}, {"member": "Ti(0001)", "note": "Its cell has 8 Å², with an electrode strained by up to 6%. The film is reconstructed at the face that the polarisation points towards, which can move a barrier by several tenths of an eV. ", "HSE06's edges on r²SCAN+rVV10's line-up": 2.19, "HSE06 in the whole stack": 2.37}, {"member": "Ti-ended TiB₂(0001)", "note": "Its cell has 8 Å², with an electrode strained by up to 3%.", "HSE06's edges on r²SCAN+rVV10's line-up": 0.8}, {"member": "Ti-ended TiC(111)", "note": "Its cell has 8 Å², with an electrode strained by up to 2%. The film is reconstructed at the face that the polarisation points towards, which can move a barrier by several tenths of an eV.", "HSE06's edges on r²SCAN+rVV10's line-up": 2.14, "HSE06 in the whole stack": 2.15}, {"member": "Ti-ended TiN(111)", "note": "Its cell has 8 Å², with an electrode strained by up to 4%. The film is reconstructed at the face that the polarisation points towards, which can move a barrier by several tenths of an eV. It has doubts on spin.", "HSE06's edges on r²SCAN+rVV10's line-up": 2.21, "HSE06 in the whole stack": 2.27}, {"member": "Zr(0001)", "note": "Its cell has 8 Å², with an electrode strained by up to 4%. It has doubts on a distorted electrode. ", "HSE06's edges on r²SCAN+rVV10's line-up": 2.3, "HSE06 in the whole stack": 2.47}, {"member": "Zr-ended ZrB₂(0001)", "note": "Its cell has 8 Å², with an electrode strained by up to 2%.", "HSE06's edges on r²SCAN+rVV10's line-up": 0.79, "HSE06 in the whole stack": 0.8}]}, {"quantity": "the electron barrier with the polarisation pointing towards the electrode, where HSE06 was also run in the whole stack, in eV", "methods_and_checks": ["Each is a shorted, periodic stack at 0 K, relaxed in r²SCAN+rVV10 in VASP from one domain, with interfaces that the learned potential PET-MAD proposed. The other methods are single points on that structure. The electrodes are strained onto the film, by amounts and in cells that can differ between members. An alloy is one ordered arrangement. A stack with an electrode of pure Fe, Co or Ni has collinear spin, and any other has no spin, even if it's magnetic. A barrier is the distance from the Fermi level to the film's band edge, extrapolated to its outermost cations along the straight line of the electrostatic potential at its middle's atoms, whose slope is the field. In a polar (001) fluorite that line is fitted with a tail from each face, which falls to 31% a plane, so its field is the one that the middle would have without the faces' distortions. The values with HSE06's edges are r²SCAN+rVV10's, moved by HSE06's shift of the edge in the film's bulk, so for one bulk their changes are r²SCAN+rVV10's own. These ideal interfaces miss our marks against measured ones, which are rough, oxidised and full of defects. Our 52 barriers with HSE06's edges are a mean of 0.6 eV (28%) off, counting three that we couldn't calculate as wholly wrong, and their changes between electrodes 0.47 eV (94%), with 71% of signs right. In GaN the Fermi level always came out too near the valence band, by up to 1.2 eV. In our own tests, HSE06 in the whole stack differed from its edges alone by a mean of 0.15 eV, and by up to 0.7 (25%). An electrode twice as thick moved two stacks' barriers by up to 0.07 eV (3%), and Quantum ESPRESSO matched VASP's PBEsol barriers to a mean of 0.01 eV (under 1%). Faces of nearly the same energy can have very different barriers, and the search can miss a lower one. Between HfO₂, Hf₀.₅Zr₀.₅O₂ and ZrO₂ on one electrode, beyond the usual shift between those films, 30% of the barriers differed by over 0.25 eV (14% of their mean), and the worst by 2.5 eV, which can reverse the change on switching. So such a difference may come from the face that was found, and not from the film or electrode."], "members": [{"member": "Au(111)", "note": "Its cell has 8 Å², with an electrode strained by up to 7%. It has doubts on the k-mesh.", "HSE06's edges on r²SCAN+rVV10's line-up": 3.09, "HSE06 in the whole stack": 3.18}, {"member": "B-ended TiB₂(0001)", "note": "Its cell has 8 Å², with an electrode strained by up to 3%. It has doubts on the k-mesh.", "HSE06's edges on r²SCAN+rVV10's line-up": 3.36, "HSE06 in the whole stack": 3.43}, {"member": "B-ended ZrB₂(0001)", "note": "Its cell has 8 Å², with an electrode strained by up to 2%. It has doubts on the k-mesh.", "HSE06's edges on r²SCAN+rVV10's line-up": 3.59, "HSE06 in the whole stack": 3.72}, {"member": "C-ended TaC(111)", "note": "Its cell has 8 Å², with an electrode strained by up to 2%.", "HSE06's edges on r²SCAN+rVV10's line-up": 3.43, "HSE06 in the whole stack": 3.68}, {"member": "C-ended TiC(111)", "note": "Its cell has 8 Å², with an electrode strained by up to 2%.", "HSE06's edges on r²SCAN+rVV10's line-up": 4.17, "HSE06 in the whole stack": 4.56}, {"member": "Hf(0001)", "note": "Its cell has 8 Å², with an electrode strained by up to 3%. ", "HSE06's edges on r²SCAN+rVV10's line-up": 2.89, "HSE06 in the whole stack": 3.04}, {"member": "Hf-ended HfN(111)", "note": "Its cell has 8 Å², with an electrode strained by up to 3%.", "HSE06's edges on r²SCAN+rVV10's line-up": 2.39, "HSE06 in the whole stack": 2.53}, {"member": "Ir(111)", "note": "Its cell has 25 Å², with an electrode strained by up to 1%.", "HSE06's edges on r²SCAN+rVV10's line-up": 3.53, "HSE06 in the whole stack": 3.85}, {"member": "N-ended HfN(111)", "note": "Its cell has 8 Å², with an electrode strained by up to 3%.", "HSE06's edges on r²SCAN+rVV10's line-up": 2.79, "HSE06 in the whole stack": 2.79}, {"member": "N-ended NbN(111)", "note": "Its cell has 8 Å², with an electrode strained by up to 0%. It has doubts on a distorted electrode and the k-mesh.", "HSE06's edges on r²SCAN+rVV10's line-up": 3.36, "HSE06 in the whole stack": 3.52}, {"member": "N-ended TiN(111)", "note": "Its cell has 8 Å², with an electrode strained by up to 4%. It has doubts on a distorted electrode and the k-mesh.", "HSE06's edges on r²SCAN+rVV10's line-up": 3.23, "HSE06 in the whole stack": 3.23}, {"member": "Nb-ended NbN(111)", "note": "Its cell has 8 Å², with an electrode strained by up to 0%. It has doubts on a distorted electrode.", "HSE06's edges on r²SCAN+rVV10's line-up": 2.34, "HSE06 in the whole stack": 2.48}, {"member": "Pd(111)", "note": "Its cell has 25 Å², with an electrode strained by up to 3%.", "HSE06's edges on r²SCAN+rVV10's line-up": 3.33, "HSE06 in the whole stack": 3.5}, {"member": "Pt(111)", "note": "Its cell has 25 Å², with an electrode strained by up to 3%. It has doubts on a distorted electrode.", "HSE06's edges on r²SCAN+rVV10's line-up": 3.56, "HSE06 in the whole stack": 3.77}, {"member": "Re(0001)", "note": "Its cell has 25 Å², with an electrode strained by up to 3%.", "HSE06's edges on r²SCAN+rVV10's line-up": 2.93, "HSE06 in the whole stack": 3.07}, {"member": "Rh(111)", "note": "Its cell has 25 Å², with an electrode strained by up to 0%.", "HSE06's edges on r²SCAN+rVV10's line-up": 3.41, "HSE06 in the whole stack": 3.77}, {"member": "Ru(0001)", "note": "Its cell has 25 Å², with an electrode strained by up to 1%. It has doubts on the k-mesh.", "HSE06's edges on r²SCAN+rVV10's line-up": 3.28, "HSE06 in the whole stack": 3.46}, {"member": "Ta-ended TaC(111)", "note": "Its cell has 8 Å², with an electrode strained by up to 2%. It has doubts on the k-mesh.", "HSE06's edges on r²SCAN+rVV10's line-up": 1.9, "HSE06 in the whole stack": 1.88}, {"member": "Ti(0001)", "note": "Its cell has 8 Å², with an electrode strained by up to 6%. The film is reconstructed at the face that the polarisation points towards, which can move a barrier by several tenths of an eV. ", "HSE06's edges on r²SCAN+rVV10's line-up": 3.31, "HSE06 in the whole stack": 3.49}, {"member": "Ti-ended TiB₂(0001)", "note": "Its cell has 8 Å², with an electrode strained by up to 3%.", "HSE06's edges on r²SCAN+rVV10's line-up": 2.75, "HSE06 in the whole stack": 2.86}, {"member": "Ti-ended TiC(111)", "note": "Its cell has 8 Å², with an electrode strained by up to 2%. The film is reconstructed at the face that the polarisation points towards, which can move a barrier by several tenths of an eV.", "HSE06's edges on r²SCAN+rVV10's line-up": 2.96, "HSE06 in the whole stack": 3.06}, {"member": "Ti-ended TiN(111)", "note": "Its cell has 8 Å², with an electrode strained by up to 4%. The film is reconstructed at the face that the polarisation points towards, which can move a barrier by several tenths of an eV. It has doubts on spin.", "HSE06's edges on r²SCAN+rVV10's line-up": 2.58, "HSE06 in the whole stack": 2.64}, {"member": "Zr(0001)", "note": "Its cell has 8 Å², with an electrode strained by up to 4%. It has doubts on a distorted electrode. ", "HSE06's edges on r²SCAN+rVV10's line-up": 2.83, "HSE06 in the whole stack": 3.05}, {"member": "Zr-ended ZrB₂(0001)", "note": "Its cell has 8 Å², with an electrode strained by up to 2%.", "HSE06's edges on r²SCAN+rVV10's line-up": 2.93, "HSE06 in the whole stack": 3.07}], "agreement": {"margin": 0.05, "HSE06 in the whole stack against HSE06's edges on r²SCAN+rVV10's line-up": {"on_each_member's_sign": {"agree": 24, "disagree": 0}, "on_each_pair's_order": {"agree": 243, "too_close_to_tell": 32}, "mean_difference": 0.154, "mean_absolute_difference_as_percent_of_the_mean_size": 5.0, "mean_absolute_difference_in_changes_between_members_as_percent_of_their_mean_size": 21.2}}}]}